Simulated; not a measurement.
{"material": "Hf in Pt at 550 K", "family": "solutes at the grain boundaries of a chip's metals", "design": {"metal": "Pt", "solute": "Hf", "kelvin": 550}, "subject": "A solute's segregation to high-angle grain boundaries of a metal", "method": "The DFT code: r²SCAN with PAW at 420 eV and Gaussian smearing of 0.2 eV, extrapolated to none, with spin where the host is Ni, and a starting spin on solutes that may keep one. One solute lies in a cube of 108 atoms, or at one of three high-angle boundaries in a periodic bicrystal of 88 to 100. The learned potential PET-OMat (or PET-MAD, for O and F in Ni) picks up to four sites at each, and DFT relaxes them. The boundaries' widths, the harmonic vibrations and the thermal expansion come from such a potential. White and Coghlan's isotherm combines the sites. Each energy is corrected, from DFT's stress, for the strain that the cell would release if the grain could swell or the boundary widen. The boundary's stiffness is the potential's.", "check_against_measurements": {"summary": "Fourteen pairs, eleven in Cu or Ni and one each in Al, Pt and Nb, were compared with tracer diffusion, Auger spectra, microanalysis and boundary energies (among them Divinski and co-workers' on Ag, Bi, Ge and Ni in Cu), whose methods can differ by 0.3 eV, and by 0.9 for Fe in Cu. The change between two solutes, which was tested only in Cu and Ni, was 0.28 eV off, against 0.46 for predicting no change (in Cu alone, 0.27 against 0.34), with 17 of 18 large changes in the right direction, and our values were on average 0.2 eV too strong, and up to 0.5, or 0.7 for Co in Nb, a metal that isn't offered because one of our boundaries in it is unsound. The measured values were about 0.6 of ours, so the error grows with the strength, and none stronger than −1.1 eV was checked outside Fe. In Fe, which isn't offered, ten pairs did worse than predicting no change (0.55 against 0.35). Six more pairs, whose measurements are probably only bounds, came out 0.2 to 0.7 eV stronger than those, and nothing checks a solute in Ag, the deepest site or the added volume. The clean boundaries' energies, which the reports print, failed a check against hot metals (0.92 J/m² in Cu, against 0.63).", "properties": {"free energy of segregation to the boundaries": {"bar": "missed, with an error in a change of 0.28 eV on the fourteen pairs that we picked after seeing the measurements and before calculating, which is just at the bar and beats the 0.46 of predicting no change, and of 0.47 eV, with 12 of 18 large changes in the right direction, under the rules as first written, where predicting no change gives 0.39", "least_change_taken_as_resolved": "0.55 eV"}}, "failed": {"a clean boundary's energy": "an error in a change of 0.60 in the logarithm, against a bar of 0.30 and 0.50 for predicting no change"}}, "limits": "Three ordered boundaries stand for a polycrystal's. The sites fill independently, so solutes neither attract nor repel one another, beyond their own images 7 to 10 Å away. Whether the solute would dissolve or precipitate isn't tested. A site is set aside if the boundary rebuilds around it and stays so without the solute. In the small cell one grain can slide about 1 Å towards a solute. Such sites are kept, and their number is rough. A solute with no preference comes out near −0.05 eV, since the sites that are counted can make several monolayers. A solute with spin starts from one state in each cell, and no lower one is sought. In test cells of non-magnetic metals, of which only Cu's had a grain boundary, other starts lowered none by more than 0.13 eV, except Co in Au (0.7 eV).", "values": [{"property": "volume that one dissolved atom adds", "value": 3.617, "unit": "Å³"}, {"property": "free energy of segregation to the boundaries", "value": -0.03, "unit": "eV"}, {"property": "segregation energy at the deepest site that was calculated", "value": -0.332, "unit": "eV"}], "free_energy_of_segregation_eV_by_kelvin": {"400": -0.057, "500": -0.039, "600": -0.02, "700": -0.0, "800": 0.02, "900": 0.04}, "report": "Pt is fcc here, with a = 3.940 Å and a bulk modulus of 272 GPa.\nIn the grain, Hf (in place of one Pt, 12 neighbours at 2.78 Å and the next at 3.95) changes the volume by +3.62 Å³, or +24% of one Pt atom's. The learned potential PET-OMat relaxed that cell, and r²SCAN relaxed it further.\nThe energy to move one Hf from the grain to each site, without vibrations, so that a negative one attracts it. The learned potential PET-OMat picked and first relaxed these sites, and r²SCAN in the DFT code relaxed them further wherever its forces asked for that. A site's number names a place in that clean boundary, and is the same for every solute in this metal. Its count can take in other sites that are nearly alike.\n  Σ5(210) tilt, clean 0.95 J/m² at 0 K:\n    -0.14 eV, counted as 5.8 sites/nm² (in place of one Pt, 0.1 Å from site 5, 11 neighbours at 2.72–2.90 Å and the next at 3.56)\n    -0.11 eV, counted as 5.8 sites/nm² (in place of one Pt, 0.1 Å from site 6, 12 neighbours at 2.70–2.86 Å and the next at 3.80)\n    -0.09 eV, counted as 5.8 sites/nm² (in place of one Pt, 0.1 Å from site 4, 11 neighbours at 2.73–2.94 Å and the next at 3.48)\n  Σ9(221) tilt, clean 0.64 J/m² at 0 K:\n    -0.33 eV, counted as 4.3 sites/nm² (in place of one Pt, 0.1 Å from site 8, with like sites only 2.78 Å apart, 12 neighbours at 2.71–2.83 Å and the next at 3.86)\n    -0.09 eV, counted as 4.3 sites/nm² (in place of one Pt, 0.0 Å from site 5, with like sites only 2.76 Å apart, 12 neighbours at 2.76–2.87 Å and the next at 3.81)\n    -0.04 eV, counted as 4.3 sites/nm² (in place of one Pt, 0.1 Å from site 2, with like sites only 2.79 Å apart, 11 neighbours at 2.74–2.84 Å and the next at 3.38)\n  Σ5(100) twist, clean 0.62 J/m² at 0 K:\n    -0.13 eV, counted as 20.6 sites/nm² (in place of one Pt, 0.1 Å from site 3, with like sites only 2.73 Å apart, 12 neighbours at 2.72–2.91 Å and the next at 3.88)\n    -0.08 eV, counted as 2.6 sites/nm² (in place of one Pt, 0.0 Å from site 4, 12 neighbours at 2.75–2.77 Å and the next at 3.95)\n    +0.12 eV, counted as 5.2 sites/nm² (in place of one Pt, 0.1 Å from site 2, 12 neighbours at 2.85–2.88 Å and the next at 3.87)\nTo the three boundaries together, at 550 K and a quarter of a monolayer, the free energy of segregation is -0.03 eV. It would be -0.15 without the vibrations and thermal expansion, which are the learned potential's, on the structures that it relaxed.", "cells": [{"cell": "clean grain", "k_mesh": [6, 6, 6], "energy_eV": -1353972.806777636, "stress_GPa": [[-0.2623, 0.0, -0.0], [0.0, -0.2623, 0.0], [-0.0, 0.0, -0.2623]], "total_site_moment_bohr_magnetons": 0.0, "start_made_by": "the ideal lattice", "start_angstrom": {"symbols": ["Pt", "Pt", "Pt", "Pt", "Pt", "Pt", "Pt", "Pt", "Pt", "Pt", "Pt", "Pt", "Pt", "Pt", "Pt", "Pt", "Pt", "Pt", "Pt", "Pt", "Pt", "Pt", "Pt", "Pt", "Pt", "Pt", "Pt", "Pt", "Pt", "Pt", "Pt", "Pt", "Pt", "Pt", "Pt", "Pt", "Pt", "Pt", "Pt", "Pt", "Pt", "Pt", "Pt", "Pt", "Pt", "Pt", "Pt", "Pt", "Pt", "Pt", "Pt", "Pt", "Pt", "Pt", "Pt", "Pt", "Pt", "Pt", "Pt", "Pt", "Pt", "Pt", "Pt", "Pt", "Pt", "Pt", "Pt", "Pt", "Pt", "Pt", "Pt", "Pt", "Pt", "Pt", "Pt", "Pt", "Pt", "Pt", "Pt", "Pt", "Pt", "Pt", "Pt", "Pt", "Pt", "Pt", "Pt", "Pt", "Pt", "Pt", "Pt", "Pt", "Pt", "Pt", "Pt", "Pt", "Pt", "Pt", "Pt", "Pt", "Pt", "Pt", "Pt", "Pt", "Pt", "Pt", "Pt", "Pt"], "cell": [[11.8194, 0.0, 0.0], [0.0, 11.8194, 0.0], [0.0, 0.0, 11.8194]], "positions": [[0.0, 0.0, 0.0], [0.0, 1.9699, 1.9699], [1.9699, 0.0, 1.9699], [1.9699, 1.9699, 0.0], [0.0, 0.0, 3.9398], [0.0, 1.9699, 5.9097], [1.9699, 0.0, 5.9097], [1.9699, 1.9699, 3.9398], [0.0, 0.0, 7.8796], [0.0, 1.9699, 9.8495], [1.9699, 0.0, 9.8495], [1.9699, 1.9699, 7.8796], [0.0, 3.9398, 0.0], [0.0, 5.9097, 1.9699], [1.9699, 3.9398, 1.9699], [1.9699, 5.9097, 0.0], [0.0, 3.9398, 3.9398], [0.0, 5.9097, 5.9097], [1.9699, 3.9398, 5.9097], [1.9699, 5.9097, 3.9398], [0.0, 3.9398, 7.8796], [0.0, 5.9097, 9.8495], [1.9699, 3.9398, 9.8495], [1.9699, 5.9097, 7.8796], [0.0, 7.8796, 0.0], [0.0, 9.8495, 1.9699], [1.9699, 7.8796, 1.9699], [1.9699, 9.8495, 0.0], [0.0, 7.8796, 3.9398], [0.0, 9.8495, 5.9097], [1.9699, 7.8796, 5.9097], [1.9699, 9.8495, 3.9398], [0.0, 7.8796, 7.8796], [0.0, 9.8495, 9.8495], [1.9699, 7.8796, 9.8495], [1.9699, 9.8495, 7.8796], [3.9398, 0.0, 0.0], [3.9398, 1.9699, 1.9699], [5.9097, 0.0, 1.9699], [5.9097, 1.9699, 0.0], [3.9398, 0.0, 3.9398], [3.9398, 1.9699, 5.9097], [5.9097, 0.0, 5.9097], [5.9097, 1.9699, 3.9398], [3.9398, 0.0, 7.8796], [3.9398, 1.9699, 9.8495], [5.9097, 0.0, 9.8495], [5.9097, 1.9699, 7.8796], [3.9398, 3.9398, 0.0], [3.9398, 5.9097, 1.9699], [5.9097, 3.9398, 1.9699], [5.9097, 5.9097, 0.0], [3.9398, 3.9398, 3.9398], [3.9398, 5.9097, 5.9097], [5.9097, 3.9398, 5.9097], [5.9097, 5.9097, 3.9398], [3.9398, 3.9398, 7.8796], [3.9398, 5.9097, 9.8495], [5.9097, 3.9398, 9.8495], [5.9097, 5.9097, 7.8796], [3.9398, 7.8796, 0.0], [3.9398, 9.8495, 1.9699], [5.9097, 7.8796, 1.9699], [5.9097, 9.8495, 0.0], [3.9398, 7.8796, 3.9398], [3.9398, 9.8495, 5.9097], [5.9097, 7.8796, 5.9097], [5.9097, 9.8495, 3.9398], [3.9398, 7.8796, 7.8796], [3.9398, 9.8495, 9.8495], [5.9097, 7.8796, 9.8495], [5.9097, 9.8495, 7.8796], [7.8796, 0.0, 0.0], [7.8796, 1.9699, 1.9699], [9.8495, 0.0, 1.9699], [9.8495, 1.9699, 0.0], [7.8796, 0.0, 3.9398], [7.8796, 1.9699, 5.9097], [9.8495, 0.0, 5.9097], [9.8495, 1.9699, 3.9398], [7.8796, 0.0, 7.8796], [7.8796, 1.9699, 9.8495], [9.8495, 0.0, 9.8495], [9.8495, 1.9699, 7.8796], [7.8796, 3.9398, 0.0], [7.8796, 5.9097, 1.9699], [9.8495, 3.9398, 1.9699], [9.8495, 5.9097, 0.0], [7.8796, 3.9398, 3.9398], [7.8796, 5.9097, 5.9097], [9.8495, 3.9398, 5.9097], [9.8495, 5.9097, 3.9398], [7.8796, 3.9398, 7.8796], [7.8796, 5.9097, 9.8495], [9.8495, 3.9398, 9.8495], [9.8495, 5.9097, 7.8796], [7.8796, 7.8796, 0.0], [7.8796, 9.8495, 1.9699], [9.8495, 7.8796, 1.9699], [9.8495, 9.8495, 0.0], [7.8796, 7.8796, 3.9398], [7.8796, 9.8495, 5.9097], [9.8495, 7.8796, 5.9097], [9.8495, 9.8495, 3.9398], [7.8796, 7.8796, 7.8796], [7.8796, 9.8495, 9.8495], [9.8495, 7.8796, 9.8495], [9.8495, 9.8495, 7.8796]]}, "relaxed_by_dft_angstrom": {"symbols": ["Pt", "Pt", "Pt", "Pt", "Pt", "Pt", "Pt", "Pt", "Pt", "Pt", "Pt", "Pt", "Pt", "Pt", "Pt", "Pt", "Pt", "Pt", "Pt", "Pt", "Pt", "Pt", "Pt", "Pt", "Pt", "Pt", "Pt", "Pt", "Pt", "Pt", "Pt", "Pt", "Pt", "Pt", "Pt", "Pt", "Pt", "Pt", "Pt", "Pt", "Pt", "Pt", "Pt", "Pt", "Pt", "Pt", "Pt", "Pt", "Pt", "Pt", "Pt", "Pt", "Pt", "Pt", "Pt", "Pt", "Pt", "Pt", "Pt", "Pt", "Pt", "Pt", "Pt", "Pt", "Pt", "Pt", "Pt", "Pt", "Pt", "Pt", "Pt", "Pt", "Pt", "Pt", "Pt", "Pt", "Pt", "Pt", "Pt", "Pt", "Pt", "Pt", "Pt", "Pt", "Pt", "Pt", "Pt", "Pt", "Pt", "Pt", "Pt", "Pt", "Pt", "Pt", "Pt", "Pt", "Pt", "Pt", "Pt", "Pt", "Pt", "Pt", "Pt", "Pt", "Pt", "Pt", "Pt", "Pt"], "cell": [[11.8194, 0.0, 0.0], [0.0, 11.8194, 0.0], [0.0, 0.0, 11.8194]], "positions": [[-0.0, -0.0, -0.0], [-0.0, 1.9699, 1.9699], [1.9699, -0.0, 1.9699], [1.9699, 1.9699, -0.0], [-0.0, -0.0, 3.9398], [-0.0, 1.9699, 5.9097], [1.9699, -0.0, 5.9097], [1.9699, 1.9699, 3.9398], [-0.0, -0.0, 7.8796], [-0.0, 1.9699, 9.8495], [1.9699, -0.0, 9.8495], [1.9699, 1.9699, 7.8796], [-0.0, 3.9398, -0.0], [-0.0, 5.9097, 1.9699], [1.9699, 3.9398, 1.9699], [1.9699, 5.9097, -0.0], [-0.0, 3.9398, 3.9398], [-0.0, 5.9097, 5.9097], [1.9699, 3.9398, 5.9097], [1.9699, 5.9097, 3.9398], [-0.0, 3.9398, 7.8796], [-0.0, 5.9097, 9.8495], [1.9699, 3.9398, 9.8495], [1.9699, 5.9097, 7.8796], [-0.0, 7.8796, -0.0], [-0.0, 9.8495, 1.9699], [1.9699, 7.8796, 1.9699], [1.9699, 9.8495, -0.0], [-0.0, 7.8796, 3.9398], [-0.0, 9.8495, 5.9097], [1.9699, 7.8796, 5.9097], [1.9699, 9.8495, 3.9398], [-0.0, 7.8796, 7.8796], [-0.0, 9.8495, 9.8495], [1.9699, 7.8796, 9.8495], [1.9699, 9.8495, 7.8796], [3.9398, -0.0, -0.0], [3.9398, 1.9699, 1.9699], [5.9097, -0.0, 1.9699], [5.9097, 1.9699, -0.0], [3.9398, -0.0, 3.9398], [3.9398, 1.9699, 5.9097], [5.9097, -0.0, 5.9097], [5.9097, 1.9699, 3.9398], [3.9398, -0.0, 7.8796], [3.9398, 1.9699, 9.8495], [5.9097, -0.0, 9.8495], [5.9097, 1.9699, 7.8796], [3.9398, 3.9398, -0.0], [3.9398, 5.9097, 1.9699], [5.9097, 3.9398, 1.9699], [5.9097, 5.9097, -0.0], [3.9398, 3.9398, 3.9398], [3.9398, 5.9097, 5.9097], [5.9097, 3.9398, 5.9097], [5.9097, 5.9097, 3.9398], [3.9398, 3.9398, 7.8796], [3.9398, 5.9097, 9.8495], [5.9097, 3.9398, 9.8495], [5.9097, 5.9097, 7.8796], [3.9398, 7.8796, -0.0], [3.9398, 9.8495, 1.9699], [5.9097, 7.8796, 1.9699], [5.9097, 9.8495, -0.0], [3.9398, 7.8796, 3.9398], [3.9398, 9.8495, 5.9097], [5.9097, 7.8796, 5.9097], [5.9097, 9.8495, 3.9398], [3.9398, 7.8796, 7.8796], [3.9398, 9.8495, 9.8495], [5.9097, 7.8796, 9.8495], [5.9097, 9.8495, 7.8796], [7.8796, -0.0, -0.0], [7.8796, 1.9699, 1.9699], [9.8495, -0.0, 1.9699], [9.8495, 1.9699, -0.0], [7.8796, -0.0, 3.9398], [7.8796, 1.9699, 5.9097], [9.8495, -0.0, 5.9097], [9.8495, 1.9699, 3.9398], [7.8796, -0.0, 7.8796], [7.8796, 1.9699, 9.8495], [9.8495, -0.0, 9.8495], [9.8495, 1.9699, 7.8796], [7.8796, 3.9398, -0.0], [7.8796, 5.9097, 1.9699], [9.8495, 3.9398, 1.9699], [9.8495, 5.9097, -0.0], [7.8796, 3.9398, 3.9398], [7.8796, 5.9097, 5.9097], [9.8495, 3.9398, 5.9097], [9.8495, 5.9097, 3.9398], [7.8796, 3.9398, 7.8796], [7.8796, 5.9097, 9.8495], [9.8495, 3.9398, 9.8495], [9.8495, 5.9097, 7.8796], [7.8796, 7.8796, -0.0], [7.8796, 9.8495, 1.9699], [9.8495, 7.8796, 1.9699], [9.8495, 9.8495, -0.0], [7.8796, 7.8796, 3.9398], [7.8796, 9.8495, 5.9097], [9.8495, 7.8796, 5.9097], [9.8495, 9.8495, 3.9398], [7.8796, 7.8796, 7.8796], [7.8796, 9.8495, 9.8495], [9.8495, 7.8796, 9.8495], [9.8495, 9.8495, 7.8796]]}}, {"cell": "grain with one Hf", "site": "in place of one Pt, 12 neighbours at 2.78 Å and the next at 3.95", "energy_from_the_grain_eV": 0.0, "k_mesh": [6, 6, 6], "energy_eV": -1357173.7341775415, "stress_GPa": [[-0.8572, -0.0, -0.0], [-0.0, -0.8572, -0.0], [-0.0, -0.0, -0.8572]], "total_site_moment_bohr_magnetons": 0.0, "start_made_by": "relaxation in the learned potential PET-OMat", "start_angstrom": {"symbols": ["Hf", "Pt", "Pt", "Pt", "Pt", "Pt", "Pt", "Pt", "Pt", "Pt", "Pt", "Pt", "Pt", "Pt", "Pt", "Pt", "Pt", "Pt", "Pt", "Pt", "Pt", "Pt", "Pt", "Pt", "Pt", "Pt", "Pt", "Pt", "Pt", "Pt", "Pt", "Pt", "Pt", "Pt", "Pt", "Pt", "Pt", "Pt", "Pt", "Pt", "Pt", "Pt", "Pt", "Pt", "Pt", "Pt", "Pt", "Pt", "Pt", "Pt", "Pt", "Pt", "Pt", "Pt", "Pt", "Pt", "Pt", "Pt", "Pt", "Pt", "Pt", "Pt", "Pt", "Pt", "Pt", "Pt", "Pt", "Pt", "Pt", "Pt", "Pt", "Pt", "Pt", "Pt", "Pt", "Pt", "Pt", "Pt", "Pt", "Pt", "Pt", "Pt", "Pt", "Pt", "Pt", "Pt", "Pt", "Pt", "Pt", "Pt", "Pt", "Pt", "Pt", "Pt", "Pt", "Pt", "Pt", "Pt", "Pt", "Pt", "Pt", "Pt", "Pt", "Pt", "Pt", "Pt", "Pt", "Pt"], "cell": [[11.8194, 0.0, 0.0], [0.0, 11.8194, 0.0], [0.0, 0.0, 11.8194]], "positions": [[0.001141, 0.002503, 0.005775], [0.001141, 1.963807, 1.967079], [1.962445, 0.002503, 1.967079], [1.962445, 1.963807, 0.005775], [0.001141, 0.002503, 3.951345], [0.001141, 1.977779, 5.915475], [1.976418, 0.002503, 5.915475], [1.966317, 1.967679, 3.93967], [0.001141, 0.002503, 7.879605], [0.001141, 1.963807, 9.863871], [1.962445, 0.002503, 9.863871], [1.966317, 1.967679, 7.89128], [0.001141, 3.948073, 0.005775], [0.001141, 5.912203, 1.981051], [1.966317, 3.936398, 1.97095], [1.976418, 5.912203, 0.005775], [0.001141, 3.961342, 3.964614], [0.001141, 5.912203, 5.915475], [1.975855, 3.940244, 5.915475], [1.975855, 5.912203, 3.943516], [0.001141, 3.961342, 7.866336], [0.001141, 5.912203, 9.849899], [1.966317, 3.936398, 9.859999], [1.975855, 5.912203, 7.887434], [0.001141, 7.876333, 0.005775], [0.001141, 9.860599, 1.967079], [1.966317, 7.888008, 1.97095], [1.962445, 9.860599, 0.005775], [0.001141, 7.863064, 3.964614], [0.001141, 9.846627, 5.915475], [1.975855, 7.884162, 5.915475], [1.966317, 9.856728, 3.93967], [0.001141, 7.863064, 7.866336], [0.001141, 9.860599, 9.863871], [1.966317, 7.888008, 9.859999], [1.966317, 9.856728, 7.89128], [3.946712, 0.002503, 0.005775], [3.935036, 1.967679, 1.97095], [5.910841, 0.002503, 1.981051], [5.910841, 1.977779, 0.005775], [3.95998, 0.002503, 3.964614], [3.938882, 1.977217, 5.915475], [5.910841, 0.002503, 5.915475], [5.910841, 1.977217, 3.943516], [3.95998, 0.002503, 7.866336], [3.935036, 1.967679, 9.859999], [5.910841, 0.002503, 9.849899], [5.910841, 1.977217, 7.887434], [3.95998, 3.961342, 0.005775], [3.938882, 5.912203, 1.980489], [5.910841, 3.940244, 1.980489], [5.910841, 5.912203, 0.005775], [3.936748, 3.93811, 3.941382], [3.941802, 5.912203, 5.915475], [5.910841, 3.943164, 5.915475], [5.910841, 5.912203, 3.946435], [3.936748, 3.93811, 7.889568], [3.938882, 5.912203, 9.850461], [5.910841, 3.940244, 9.850461], [5.910841, 5.912203, 7.884514], [3.95998, 7.863064, 0.005775], [3.935036, 9.856728, 1.97095], [5.910841, 7.884162, 1.980489], [5.910841, 9.846627, 0.005775], [3.936748, 7.886296, 3.941382], [3.938882, 9.847189, 5.915475], [5.910841, 7.881243, 5.915475], [5.910841, 9.847189, 3.943516], [3.936748, 7.886296, 7.889568], [3.935036, 9.856728, 9.859999], [5.910841, 7.884162, 9.850461], [5.910841, 9.847189, 7.887434], [7.874971, 0.002503, 0.005775], [7.886647, 1.967679, 1.97095], [9.859238, 0.002503, 1.967079], [9.859238, 1.963807, 0.005775], [7.861703, 0.002503, 3.964614], [7.882801, 1.977217, 5.915475], [9.845265, 0.002503, 5.915475], [9.855366, 1.967679, 3.93967], [7.861703, 0.002503, 7.866336], [7.886647, 1.967679, 9.859999], [9.859238, 0.002503, 9.863871], [9.855366, 1.967679, 7.89128], [7.861703, 3.961342, 0.005775], [7.882801, 5.912203, 1.980489], [9.855366, 3.936398, 1.97095], [9.845265, 5.912203, 0.005775], [7.884935, 3.93811, 3.941382], [7.879881, 5.912203, 5.915475], [9.845828, 3.940244, 5.915475], [9.845828, 5.912203, 3.943516], [7.884935, 3.93811, 7.889568], [7.882801, 5.912203, 9.850461], [9.855366, 3.936398, 9.859999], [9.845828, 5.912203, 7.887434], [7.861703, 7.863064, 0.005775], [7.886647, 9.856728, 1.97095], [9.855366, 7.888008, 1.97095], [9.859238, 9.860599, 0.005775], [7.884935, 7.886296, 3.941382], [7.882801, 9.847189, 5.915475], [9.845828, 7.884162, 5.915475], [9.855366, 9.856728, 3.93967], [7.884935, 7.886296, 7.889568], [7.886647, 9.856728, 9.859999], [9.855366, 7.888008, 9.859999], [9.855366, 9.856728, 7.89128]]}, "relaxed_by_dft_angstrom": {"symbols": ["Hf", "Pt", "Pt", "Pt", "Pt", "Pt", "Pt", "Pt", "Pt", "Pt", "Pt", "Pt", "Pt", "Pt", "Pt", "Pt", "Pt", "Pt", "Pt", "Pt", "Pt", "Pt", "Pt", "Pt", "Pt", "Pt", "Pt", "Pt", "Pt", "Pt", "Pt", "Pt", "Pt", "Pt", "Pt", "Pt", "Pt", "Pt", "Pt", "Pt", "Pt", "Pt", "Pt", "Pt", "Pt", "Pt", "Pt", "Pt", "Pt", "Pt", "Pt", "Pt", "Pt", "Pt", "Pt", "Pt", "Pt", "Pt", "Pt", "Pt", "Pt", "Pt", "Pt", "Pt", "Pt", "Pt", "Pt", "Pt", "Pt", "Pt", "Pt", "Pt", "Pt", "Pt", "Pt", "Pt", "Pt", "Pt", "Pt", "Pt", "Pt", "Pt", "Pt", "Pt", "Pt", "Pt", "Pt", "Pt", "Pt", "Pt", "Pt", "Pt", "Pt", "Pt", "Pt", "Pt", "Pt", "Pt", "Pt", "Pt", "Pt", "Pt", "Pt", "Pt", "Pt", "Pt", "Pt", "Pt"], "cell": [[11.8194, 0.0, 0.0], [0.0, 11.8194, 0.0], [0.0, 0.0, 11.8194]], "positions": [[0.001141, 0.002503, 0.005775], [0.001141, 1.965175, 1.968446], [1.963813, 0.002503, 1.968446], [1.963813, 1.965175, 0.005775], [0.001141, 0.002503, 3.96008], [0.001141, 1.97933, 5.915475], [1.977968, 0.002503, 5.915475], [1.966941, 1.968303, 3.941143], [0.001141, 0.002503, 7.87087], [0.001141, 1.965175, 9.862503], [1.963813, 0.002503, 9.862503], [1.966941, 1.968303, 7.889807], [0.001141, 3.956808, 0.005775], [0.001141, 5.912203, 1.982602], [1.966941, 3.937871, 1.971574], [1.977968, 5.912203, 0.005775], [0.001141, 3.960187, 3.963459], [0.001141, 5.912203, 5.915475], [1.976608, 3.941356, 5.915475], [1.976608, 5.912203, 3.944628], [0.001141, 3.960187, 7.867491], [0.001141, 5.912203, 9.848348], [1.966941, 3.937871, 9.859375], [1.976608, 5.912203, 7.886322], [0.001141, 7.867598, 0.005775], [0.001141, 9.859232, 1.968446], [1.966941, 7.886535, 1.971574], [1.963813, 9.859232, 0.005775], [0.001141, 7.864219, 3.963459], [0.001141, 9.845076, 5.915475], [1.976608, 7.88305, 5.915475], [1.966941, 9.856104, 3.941143], [0.001141, 7.864219, 7.867491], [0.001141, 9.859232, 9.862503], [1.966941, 7.886535, 9.859375], [1.966941, 9.856104, 7.889807], [3.955447, 0.002503, 0.005775], [3.93651, 1.968303, 1.971574], [5.910841, 0.002503, 1.982602], [5.910841, 1.97933, 0.005775], [3.958825, 0.002503, 3.963459], [3.939995, 1.97797, 5.915475], [5.910841, 0.002503, 5.915475], [5.910841, 1.97797, 3.944628], [3.958825, 0.002503, 7.867491], [3.93651, 1.968303, 9.859375], [5.910841, 0.002503, 9.848348], [5.910841, 1.97797, 7.886322], [3.958825, 3.960187, 0.005775], [3.939995, 5.912203, 1.981241], [5.910841, 3.941356, 1.981241], [5.910841, 5.912203, 0.005775], [3.936839, 3.938201, 3.941473], [3.9421, 5.912203, 5.915475], [5.910841, 3.943462, 5.915475], [5.910841, 5.912203, 3.946734], [3.936839, 3.938201, 7.889477], [3.939995, 5.912203, 9.849708], [5.910841, 3.941356, 9.849708], [5.910841, 5.912203, 7.884216], [3.958825, 7.864219, 0.005775], [3.93651, 9.856104, 1.971574], [5.910841, 7.88305, 1.981241], [5.910841, 9.845076, 0.005775], [3.936839, 7.886205, 3.941473], [3.939995, 9.846437, 5.915475], [5.910841, 7.880944, 5.915475], [5.910841, 9.846437, 3.944628], [3.936839, 7.886205, 7.889477], [3.93651, 9.856104, 9.859375], [5.910841, 7.88305, 9.849708], [5.910841, 9.846437, 7.886322], [7.866236, 0.002503, 0.005775], [7.885173, 1.968303, 1.971574], [9.85787, 0.002503, 1.968446], [9.85787, 1.965175, 0.005775], [7.862857, 0.002503, 3.963459], [7.881688, 1.97797, 5.915475], [9.843715, 0.002503, 5.915475], [9.854742, 1.968303, 3.941143], [7.862857, 0.002503, 7.867491], [7.885173, 1.968303, 9.859375], [9.85787, 0.002503, 9.862503], [9.854742, 1.968303, 7.889807], [7.862857, 3.960187, 0.005775], [7.881688, 5.912203, 1.981241], [9.854742, 3.937871, 1.971574], [9.843715, 5.912203, 0.005775], [7.884844, 3.938201, 3.941473], [7.879582, 5.912203, 5.915475], [9.845075, 3.941356, 5.915475], [9.845075, 5.912203, 3.944628], [7.884844, 3.938201, 7.889477], [7.881688, 5.912203, 9.849708], [9.854742, 3.937871, 9.859375], [9.845075, 5.912203, 7.886322], [7.862857, 7.864219, 0.005775], [7.885173, 9.856104, 1.971574], [9.854742, 7.886535, 1.971574], [9.85787, 9.859232, 0.005775], [7.884844, 7.886205, 3.941473], [7.881688, 9.846437, 5.915475], [9.845075, 7.88305, 5.915475], [9.854742, 9.856104, 3.941143], [7.884844, 7.886205, 7.889477], [7.885173, 9.856104, 9.859375], [9.854742, 7.886535, 9.859375], [9.854742, 9.856104, 7.889807]]}}, {"cell": "clean Σ5(210) tilt boundary", "k_mesh": [4, 4, 2], "energy_eV": -1103228.8338448205, "stress_GPa": [[5.284, 0.005, -0.0001], [0.005, 3.7323, -0.0756], [-0.0001, -0.0756, -1.5503]], "total_site_moment_bohr_magnetons": 0.0, "start_made_by": "relaxation in the learned potential PET-OMat", "start_angstrom": {"symbols": ["Pt", "Pt", "Pt", "Pt", "Pt", "Pt", "Pt", "Pt", "Pt", "Pt", "Pt", "Pt", "Pt", "Pt", "Pt", "Pt", "Pt", "Pt", "Pt", "Pt", "Pt", "Pt", "Pt", "Pt", "Pt", "Pt", "Pt", "Pt", "Pt", "Pt", "Pt", "Pt", "Pt", "Pt", "Pt", "Pt", "Pt", "Pt", "Pt", "Pt", "Pt", "Pt", "Pt", "Pt", "Pt", "Pt", "Pt", "Pt", "Pt", "Pt", "Pt", "Pt", "Pt", "Pt", "Pt", "Pt", "Pt", "Pt", "Pt", "Pt", "Pt", "Pt", "Pt", "Pt", "Pt", "Pt", "Pt", "Pt", "Pt", "Pt", "Pt", "Pt", "Pt", "Pt", "Pt", "Pt", "Pt", "Pt", "Pt", "Pt", "Pt", "Pt", "Pt", "Pt", "Pt", "Pt", "Pt", "Pt"], "cell": [[7.8796, 0.0, 0.0], [0.0, 8.809661, 0.0], [1.9699, 1.321449, 20.163874]], "positions": [[4.420425, 8.940608, 15.567156], [6.389138, 1.971275, 16.802819], [4.419363, 3.713237, 17.410833], [4.419332, 9.838997, 18.395701], [6.389177, 2.865525, 19.31274], [0.479443, 7.724606, 0.01131], [2.449308, 0.690646, 0.873755], [4.419154, 2.526835, 1.790793], [4.419123, 8.652595, 2.775661], [2.449347, 1.584896, 3.383676], [2.44816, 7.830054, 4.619339], [2.450258, 1.742711, 14.331318], [4.420389, 3.486267, 13.748027], [2.449947, 5.22453, 12.743186], [2.449637, 2.652631, 11.829232], [4.419395, 4.417099, 10.988842], [8.359043, 1.778086, 10.093247], [2.449191, 3.543902, 9.197652], [4.418948, 5.308371, 8.357262], [4.418639, 2.736472, 7.443308], [2.448196, 4.474734, 6.438467], [2.448428, 1.81346, 5.855177], [6.390325, 4.535777, 15.567156], [8.359038, 6.376106, 16.802819], [6.389263, 8.118067, 17.410833], [6.389232, 5.434167, 18.395701], [8.359077, 7.270356, 19.31274], [2.449343, 3.319776, 0.01131], [4.419208, 5.095476, 0.873755], [6.389054, 6.931665, 1.790793], [6.389023, 4.247765, 2.775661], [4.419247, 5.989726, 3.383676], [4.41806, 3.425224, 4.619339], [4.420158, 6.147541, 14.331318], [6.390289, 7.891098, 13.748027], [4.419847, 9.62936, 12.743186], [4.419537, 7.057461, 11.829232], [6.389295, 8.82193, 10.988842], [2.449343, 6.182916, 10.093247], [4.419091, 7.948732, 9.197652], [6.388848, 0.90354, 8.357262], [6.388539, 7.141302, 7.443308], [4.418096, 8.879565, 6.438467], [4.418328, 6.21829, 5.855177], [8.360225, 8.940608, 15.567156], [2.449338, 1.971275, 16.802819], [8.359163, 3.713237, 17.410833], [8.359132, 9.838997, 18.395701], [2.449377, 2.865525, 19.31274], [4.419243, 7.724606, 0.01131], [6.389108, 0.690646, 0.873755], [0.479354, 2.526835, 1.790793], [0.479323, 8.652595, 2.775661], [6.389147, 1.584896, 3.383676], [6.38796, 7.830054, 4.619339], [6.390058, 1.742711, 14.331318], [8.360189, 3.486267, 13.748027], [6.389747, 5.22453, 12.743186], [6.389437, 2.652631, 11.829232], [8.359195, 4.417099, 10.988842], [4.419243, 1.778086, 10.093247], [6.388991, 3.543902, 9.197652], [8.358748, 5.308371, 8.357262], [8.358439, 2.736472, 7.443308], [6.387996, 4.474734, 6.438467], [6.388228, 1.81346, 5.855177], [2.450525, 4.535777, 15.567156], [4.419238, 6.376106, 16.802819], [2.449463, 8.118067, 17.410833], [2.449432, 5.434167, 18.395701], [4.419277, 7.270356, 19.31274], [6.389143, 3.319776, 0.01131], [0.479408, 5.095476, 0.873755], [2.449254, 6.931665, 1.790793], [2.449223, 4.247765, 2.775661], [0.479447, 5.989726, 3.383676], [0.47826, 3.425224, 4.619339], [8.359958, 6.147541, 14.331318], [2.450489, 7.891098, 13.748027], [8.359647, 9.62936, 12.743186], [8.359337, 7.057461, 11.829232], [2.449495, 8.82193, 10.988842], [6.389143, 6.182916, 10.093247], [8.358891, 7.948732, 9.197652], [2.449048, 0.90354, 8.357262], [2.448739, 7.141302, 7.443308], [8.357896, 8.879565, 6.438467], [8.358128, 6.21829, 5.855177]]}, "relaxed_by_dft_angstrom": {"symbols": ["Pt", "Pt", "Pt", "Pt", "Pt", "Pt", "Pt", "Pt", "Pt", "Pt", "Pt", "Pt", "Pt", "Pt", "Pt", "Pt", "Pt", "Pt", "Pt", "Pt", "Pt", "Pt", "Pt", "Pt", "Pt", "Pt", "Pt", "Pt", "Pt", "Pt", "Pt", "Pt", "Pt", "Pt", "Pt", "Pt", "Pt", "Pt", "Pt", "Pt", "Pt", "Pt", "Pt", "Pt", "Pt", "Pt", "Pt", "Pt", "Pt", "Pt", "Pt", "Pt", "Pt", "Pt", "Pt", "Pt", "Pt", "Pt", "Pt", "Pt", "Pt", "Pt", "Pt", "Pt", "Pt", "Pt", "Pt", "Pt", "Pt", "Pt", "Pt", "Pt", "Pt", "Pt", "Pt", "Pt", "Pt", "Pt", "Pt", "Pt", "Pt", "Pt", "Pt", "Pt", "Pt", "Pt", "Pt", "Pt"], "cell": [[7.8796, 0.0, 0.0], [0.0, 8.809661, 0.0], [1.9699, 1.321449, 20.163874]], "positions": [[4.418885, 8.900562, 15.565268], [6.38922, 1.964491, 16.80086], [4.419169, 3.714616, 17.413106], [4.419176, 9.846449, 18.402788], [6.389084, 2.867283, 19.309547], [0.479443, 7.724607, 0.01131], [2.449401, 0.688888, 0.876948], [4.41931, 2.519383, 1.783707], [4.419316, 8.651215, 2.773388], [2.449265, 1.59168, 3.385634], [2.449701, 7.8701, 4.621226], [2.449333, 1.714236, 14.336395], [4.419274, 3.464528, 13.737968], [2.449259, 5.21137, 12.732208], [2.449268, 2.638514, 11.83629], [4.41917, 4.408812, 10.97956], [8.359043, 1.778085, 10.093247], [2.449416, 3.552189, 9.206934], [4.419317, 5.322488, 8.350204], [4.419327, 2.749631, 7.454286], [2.449311, 4.496473, 6.448527], [2.449353, 1.841935, 5.8501], [6.388785, 4.495732, 15.565268], [8.35912, 6.369321, 16.80086], [6.389069, 8.119447, 17.413106], [6.389076, 5.441619, 18.402788], [8.358984, 7.272113, 19.309547], [2.449343, 3.319776, 0.01131], [4.419301, 5.093718, 0.876948], [6.38921, 6.924213, 1.783707], [6.389216, 4.246385, 2.773388], [4.419165, 5.99651, 3.385634], [4.419601, 3.465269, 4.621226], [4.419233, 6.119067, 14.336395], [6.389174, 7.869359, 13.737968], [4.419159, 9.616201, 12.732208], [4.419168, 7.043344, 11.83629], [6.38907, 8.813643, 10.97956], [2.449343, 6.182916, 10.093247], [4.419316, 7.95702, 9.206934], [6.389217, 0.917657, 8.350204], [6.389227, 7.154462, 7.454286], [4.419211, 8.901304, 6.448527], [4.419253, 6.246765, 5.8501], [8.358685, 8.900562, 15.565268], [2.44942, 1.964491, 16.80086], [8.358969, 3.714616, 17.413106], [8.358976, 9.846449, 18.402788], [2.449284, 2.867283, 19.309547], [4.419243, 7.724607, 0.01131], [6.389201, 0.688888, 0.876948], [0.47951, 2.519383, 1.783707], [0.479516, 8.651215, 2.773388], [6.389065, 1.59168, 3.385634], [6.389501, 7.8701, 4.621226], [6.389133, 1.714236, 14.336395], [8.359074, 3.464528, 13.737968], [6.389059, 5.21137, 12.732208], [6.389068, 2.638514, 11.83629], [8.35897, 4.408812, 10.97956], [4.419243, 1.778085, 10.093247], [6.389216, 3.552189, 9.206934], [8.359117, 5.322488, 8.350204], [8.359127, 2.749631, 7.454286], [6.389111, 4.496473, 6.448527], [6.389153, 1.841935, 5.8501], [2.448985, 4.495732, 15.565268], [4.41932, 6.369321, 16.80086], [2.449269, 8.119447, 17.413106], [2.449276, 5.441619, 18.402788], [4.419184, 7.272113, 19.309547], [6.389143, 3.319776, 0.01131], [0.479501, 5.093718, 0.876948], [2.44941, 6.924213, 1.783707], [2.449416, 4.246385, 2.773388], [0.479365, 5.99651, 3.385634], [0.479801, 3.465269, 4.621226], [8.359033, 6.119067, 14.336395], [2.449374, 7.869359, 13.737968], [8.358959, 9.616201, 12.732208], [8.358968, 7.043344, 11.83629], [2.44927, 8.813643, 10.97956], [6.389143, 6.182916, 10.093247], [8.359116, 7.95702, 9.206934], [2.449417, 0.917657, 8.350204], [2.449427, 7.154462, 7.454286], [8.359011, 8.901304, 6.448527], [8.359053, 6.246765, 5.8501]]}}, {"cell": "Σ5(210) tilt boundary with one Hf", "site": "in place of one Pt, 0.1 Å from site 5, 11 neighbours at 2.72–2.90 Å and the next at 3.56", "energy_from_the_grain_eV": -0.138, "k_mesh": [4, 4, 2], "energy_eV": -1106429.9044930895, "stress_GPa": [[4.3081, 0.0043, -0.0002], [0.0043, 2.9254, 0.1131], [-0.0002, 0.1131, -1.8605]], "total_site_moment_bohr_magnetons": 0.0, "start_made_by": "relaxation in the learned potential PET-OMat", "start_angstrom": {"symbols": ["Pt", "Pt", "Pt", "Pt", "Pt", "Pt", "Pt", "Pt", "Pt", "Pt", "Pt", "Pt", "Pt", "Pt", "Pt", "Pt", "Pt", "Pt", "Pt", "Pt", "Pt", "Pt", "Pt", "Pt", "Pt", "Pt", "Pt", "Pt", "Pt", "Pt", "Pt", "Pt", "Pt", "Pt", "Pt", "Pt", "Pt", "Pt", "Pt", "Pt", "Pt", "Pt", "Pt", "Pt", "Pt", "Pt", "Hf", "Pt", "Pt", "Pt", "Pt", "Pt", "Pt", "Pt", "Pt", "Pt", "Pt", "Pt", "Pt", "Pt", "Pt", "Pt", "Pt", "Pt", "Pt", "Pt", "Pt", "Pt", "Pt", "Pt", "Pt", "Pt", "Pt", "Pt", "Pt", "Pt", "Pt", "Pt", "Pt", "Pt", "Pt", "Pt", "Pt", "Pt", "Pt", "Pt", "Pt", "Pt"], "cell": [[7.8796, 0.0, 0.0], [0.0, 8.809661, 0.0], [1.9699, 1.321449, 20.163874]], "positions": [[4.418285, 8.756682, 15.53148], [6.367001, 1.948997, 16.785038], [4.420316, 3.677916, 17.444168], [4.420631, 9.836522, 18.44675], [6.393096, 2.833931, 19.307308], [0.46527, 7.699965, 0.046666], [2.451016, 0.639268, 0.925421], [4.426117, 2.469309, 1.774223], [4.430851, 8.611875, 2.811841], [2.451605, 1.556605, 3.406863], [2.44892, 7.85617, 4.63176], [2.479097, 1.749045, 14.319663], [4.417481, 3.531019, 13.727623], [2.443788, 5.242775, 12.75374], [2.439033, 2.676338, 11.831735], [4.41714, 4.44117, 10.987452], [8.358082, 1.811013, 10.087737], [2.447891, 3.582132, 9.207111], [4.418022, 5.347322, 8.356821], [4.419713, 2.777837, 7.457982], [2.447575, 4.524494, 6.445292], [2.448934, 1.874334, 5.86307], [6.366926, 4.483859, 15.603864], [8.360328, 6.363393, 16.8139], [6.389967, 8.111746, 17.438041], [6.385823, 5.420216, 18.397515], [8.361244, 7.22682, 19.328921], [2.451512, 3.285103, 0.006324], [4.424947, 5.047191, 0.873337], [6.391121, 6.877861, 1.806471], [6.391149, 4.210126, 2.775016], [4.417756, 5.947753, 3.39207], [4.415538, 3.44912, 4.616483], [4.416748, 6.210332, 14.316565], [6.434969, 7.915658, 13.718703], [4.417349, 9.638334, 12.721859], [4.417769, 7.06957, 11.818284], [6.388428, 8.846738, 10.974556], [2.439477, 6.208561, 10.097692], [4.418131, 7.981922, 9.20764], [6.388469, 0.942179, 8.353117], [6.386747, 7.175244, 7.460436], [4.413525, 8.925569, 6.454967], [4.422116, 6.269134, 5.8519], [8.357109, 9.066256, 15.604464], [2.474275, 1.948094, 16.785126], [8.360677, 3.692147, 17.397098], [8.360511, 9.83712, 18.41097], [2.449641, 2.834447, 19.30721], [4.437584, 7.700268, 0.046485], [6.391331, 0.649718, 0.891543], [0.476154, 2.469788, 1.774171], [0.471044, 8.611804, 2.811892], [6.391026, 1.573066, 3.398483], [6.389329, 7.873996, 4.640677], [6.354076, 1.748343, 14.319636], [8.356284, 3.502544, 13.81275], [6.390477, 5.242851, 12.753157], [6.396296, 2.675956, 11.8318], [8.357475, 4.437458, 10.995251], [4.417899, 1.809855, 10.091857], [6.388003, 3.582148, 9.207687], [8.35809, 5.346991, 8.351385], [8.356631, 2.777565, 7.455229], [6.388739, 4.518285, 6.444199], [6.386704, 1.862643, 5.858112], [2.468351, 4.481101, 15.603551], [4.422074, 6.33506, 16.810399], [2.451426, 8.11096, 17.438438], [2.455794, 5.420658, 18.396973], [4.421775, 7.288592, 19.340805], [6.391023, 3.257459, -0.043021], [0.479151, 5.047638, 0.873601], [2.451732, 6.886286, 1.808102], [2.451382, 4.197856, 2.748267], [0.486081, 5.947917, 3.392249], [0.482603, 3.446909, 4.615161], [8.356887, 6.156363, 14.350395], [2.399842, 7.916126, 13.718823], [8.356958, 9.671638, 12.731589], [8.357342, 7.073641, 11.837295], [2.446814, 8.846781, 10.975615], [6.396421, 6.207954, 10.097704], [8.357762, 7.984147, 9.205917], [2.448226, 0.94065, 8.354237], [2.449866, 7.17337, 7.457742], [8.36244, 8.925806, 6.455672], [8.353465, 6.270073, 5.851108]]}, "relaxed_by_dft_angstrom": {"symbols": ["Pt", "Pt", "Pt", "Pt", "Pt", "Pt", "Pt", "Pt", "Pt", "Pt", "Pt", "Pt", "Pt", "Pt", "Pt", "Pt", "Pt", "Pt", "Pt", "Pt", "Pt", "Pt", "Pt", "Pt", "Pt", "Pt", "Pt", "Pt", "Pt", "Pt", "Pt", "Pt", "Pt", "Pt", "Pt", "Pt", "Pt", "Pt", "Pt", "Pt", "Pt", "Pt", "Pt", "Pt", "Pt", "Pt", "Hf", "Pt", "Pt", "Pt", "Pt", "Pt", "Pt", "Pt", "Pt", "Pt", "Pt", "Pt", "Pt", "Pt", "Pt", "Pt", "Pt", "Pt", "Pt", "Pt", "Pt", "Pt", "Pt", "Pt", "Pt", "Pt", "Pt", "Pt", "Pt", "Pt", "Pt", "Pt", "Pt", "Pt", "Pt", "Pt", "Pt", "Pt", "Pt", "Pt", "Pt", "Pt"], "cell": [[7.8796, 0.0, 0.0], [0.0, 8.809661, 0.0], [1.9699, 1.321449, 20.163874]], "positions": [[4.419033, 8.731719, 15.508473], [6.358297, 1.921389, 16.789659], [4.41982, 3.659474, 17.440082], [4.420513, 9.826021, 18.46484], [6.38614, 2.829592, 19.306376], [0.464765, 7.701559, 0.051159], [2.450681, 0.647231, 0.934168], [4.425614, 2.476289, 1.777808], [4.4289, 8.617011, 2.821301], [2.450328, 1.565922, 3.408666], [2.449708, 7.849691, 4.633151], [2.466901, 1.75898, 14.323028], [4.41811, 3.525657, 13.718891], [2.437584, 5.239516, 12.755115], [2.436857, 2.670719, 11.827713], [4.417888, 4.435855, 10.985893], [8.35794, 1.812364, 10.082061], [2.448135, 3.585121, 9.203324], [4.417347, 5.350879, 8.358603], [4.419963, 2.783902, 7.453277], [2.447668, 4.531299, 6.441357], [2.448964, 1.877269, 5.86493], [6.354167, 4.484202, 15.59315], [8.360648, 6.371057, 16.825069], [6.375374, 8.098228, 17.447298], [6.394745, 5.408366, 18.394606], [8.360395, 7.232536, 19.332611], [2.450798, 3.285772, 0.005826], [4.42494, 5.051081, 0.872221], [6.390398, 6.893902, 1.811517], [6.390411, 4.210872, 2.768732], [4.423721, 5.950119, 3.390711], [4.41367, 3.452217, 4.614962], [4.417754, 6.195242, 14.314587], [6.42379, 7.925351, 13.707088], [4.418579, 9.647605, 12.724252], [4.417533, 7.066685, 11.817614], [6.389677, 8.845064, 10.971838], [2.440371, 6.209146, 10.099648], [4.418328, 7.984453, 9.209242], [6.389, 0.946706, 8.352656], [6.387276, 7.179209, 7.462869], [4.414724, 8.933009, 6.457435], [4.42189, 6.275898, 5.854139], [8.358529, 9.041904, 15.60676], [2.482281, 1.921098, 16.788924], [8.360074, 3.676934, 17.366754], [8.360128, 9.835783, 18.415727], [2.454681, 2.829302, 19.305729], [4.436798, 7.701679, 0.051457], [6.390553, 0.654293, 0.894192], [0.476109, 2.47641, 1.776772], [0.472418, 8.616292, 2.820253], [6.391519, 1.570278, 3.395059], [6.38941, 7.877793, 4.653017], [6.369482, 1.759884, 14.323788], [8.358278, 3.519981, 13.813104], [6.398098, 5.239947, 12.75549], [6.398927, 2.670849, 11.828354], [8.357453, 4.435216, 10.993758], [4.417605, 1.810183, 10.087866], [6.387813, 3.585534, 9.204184], [8.358227, 5.351471, 8.353038], [8.356152, 2.785306, 7.451174], [6.388485, 4.526267, 6.440189], [6.387346, 1.87217, 5.856217], [2.4842, 4.483881, 15.592193], [4.420768, 6.313221, 16.817579], [2.465284, 8.098217, 17.446909], [2.446678, 5.408543, 18.394313], [4.420732, 7.274911, 19.344947], [6.390598, 3.251128, -0.044146], [0.476923, 5.051004, 0.871374], [2.451395, 6.892527, 1.817463], [2.450916, 4.20798, 2.753979], [0.478365, 5.949738, 3.388209], [0.486102, 3.45064, 4.61406], [8.357645, 6.185309, 14.358469], [2.412266, 7.925441, 13.707335], [8.357229, 9.667968, 12.728688], [8.357994, 7.068461, 11.840035], [2.445828, 8.845035, 10.973096], [6.395257, 6.208088, 10.10047], [8.357444, 7.984713, 9.206244], [2.446942, 0.943475, 8.354239], [2.448964, 7.17884, 7.45747], [8.361711, 8.932471, 6.454353], [8.35372, 6.275128, 5.850178]]}}, {"cell": "Σ5(210) tilt boundary with one Hf", "site": "in place of one Pt, 0.1 Å from site 6, 12 neighbours at 2.70–2.86 Å and the next at 3.80", "energy_from_the_grain_eV": -0.108, "k_mesh": [4, 4, 2], "energy_eV": -1106429.8714078744, "stress_GPa": [[4.4363, 0.0025, -0.0059], [0.0025, 2.8994, -0.1076], [-0.0059, -0.1076, -2.0768]], "total_site_moment_bohr_magnetons": 0.0, "start_made_by": "relaxation in the learned potential PET-OMat", "start_angstrom": {"symbols": ["Pt", "Pt", "Pt", "Pt", "Pt", "Pt", "Pt", "Pt", "Pt", "Pt", "Pt", "Pt", "Pt", "Pt", "Pt", "Pt", "Pt", "Pt", "Pt", "Hf", "Pt", "Pt", "Pt", "Pt", "Pt", "Pt", "Pt", "Pt", "Pt", "Pt", "Pt", "Pt", "Pt", "Pt", "Pt", "Pt", "Pt", "Pt", "Pt", "Pt", "Pt", "Pt", "Pt", "Pt", "Pt", "Pt", "Pt", "Pt", "Pt", "Pt", "Pt", "Pt", "Pt", "Pt", "Pt", "Pt", "Pt", "Pt", "Pt", "Pt", "Pt", "Pt", "Pt", "Pt", "Pt", "Pt", "Pt", "Pt", "Pt", "Pt", "Pt", "Pt", "Pt", "Pt", "Pt", "Pt", "Pt", "Pt", "Pt", "Pt", "Pt", "Pt", "Pt", "Pt", "Pt", "Pt", "Pt", "Pt"], "cell": [[7.8796, 0.0, 0.0], [0.0, 8.809661, 0.0], [1.9699, 1.321449, 20.163874]], "positions": [[4.418849, 8.920872, 15.590377], [6.391215, 1.978052, 16.797029], [4.420097, 3.731437, 17.417395], [4.420403, 9.859147, 18.402919], [6.392411, 2.878947, 19.297599], [0.481637, 7.739304, 0.020932], [2.451263, 0.695926, 0.862284], [4.420817, 2.536609, 1.751672], [4.420482, 8.665756, 2.778823], [2.466996, 1.621646, 3.34782], [2.471461, 7.915728, 4.652821], [2.441175, 1.713889, 14.336985], [4.417243, 3.453979, 13.756654], [2.457348, 5.211954, 12.758834], [2.453591, 2.642568, 11.83457], [4.417157, 4.407798, 10.991458], [8.357705, 1.777926, 10.086661], [2.447633, 3.548088, 9.19669], [4.417417, 5.260528, 8.340335], [4.417427, 2.697821, 7.396901], [2.435111, 4.447291, 6.429274], [2.406939, 1.791279, 5.822879], [6.386747, 4.508828, 15.582437], [8.362107, 6.388518, 16.809404], [6.393961, 8.13501, 17.423541], [6.391438, 5.459106, 18.406907], [8.365189, 7.290141, 19.318192], [2.448558, 3.336105, 0.009954], [4.422368, 5.111476, 0.873062], [6.394452, 6.943206, 1.796794], [6.387114, 4.26839, 2.775553], [4.420926, 6.014697, 3.374469], [4.418694, 3.425202, 4.624928], [4.416833, 6.116151, 14.349862], [6.386074, 7.871098, 13.754457], [4.416792, 9.607281, 12.755052], [4.417161, 7.046324, 11.855867], [6.378769, 8.816334, 10.982511], [2.462643, 6.156516, 10.112092], [4.417871, 7.967426, 9.23976], [6.361632, 0.919838, 8.355402], [6.353972, 7.113539, 7.486928], [4.417851, 8.866023, 6.462534], [4.417553, 6.161558, 5.833658], [8.356754, 8.910823, 15.56579], [2.453104, 1.979718, 16.799542], [8.361835, 3.728688, 17.415436], [8.362245, 9.859243, 18.400113], [2.451089, 2.882173, 19.305601], [4.42204, 7.736645, 0.016518], [6.392319, 0.696031, 0.863278], [0.48102, 2.535639, 1.779755], [0.480954, 8.671825, 2.790591], [6.374334, 1.621299, 3.348511], [6.366202, 7.917075, 4.653244], [6.392268, 1.712688, 14.334808], [8.35672, 3.465435, 13.747611], [6.376729, 5.21191, 12.758332], [6.381368, 2.642821, 11.833475], [8.357123, 4.426005, 11.033817], [4.417741, 1.810473, 10.075428], [6.388216, 3.548152, 9.195302], [8.358218, 5.301133, 8.35092], [8.358168, 2.722352, 7.457848], [6.401194, 4.447766, 6.428455], [6.42793, 1.792155, 5.823335], [2.448605, 4.511325, 15.58278], [4.421956, 6.391758, 16.809869], [2.448381, 8.135981, 17.420683], [2.451142, 5.461299, 18.411848], [4.418211, 7.289565, 19.318811], [6.394529, 3.335886, 0.009945], [0.481433, 5.112244, 0.890796], [2.447806, 6.942943, 1.796741], [2.453811, 4.268657, 2.774291], [0.48134, 6.020058, 3.401385], [0.480062, 3.509674, 4.628308], [8.356099, 6.117429, 14.346791], [2.448129, 7.871525, 13.75625], [8.357447, 9.622893, 12.719362], [8.357704, 7.046336, 11.854567], [2.456122, 8.816735, 10.982294], [6.372881, 6.156261, 10.11127], [8.357542, 7.907027, 9.2512], [2.47461, 0.919419, 8.355723], [2.482271, 7.113949, 7.487575], [8.357416, 8.8746, 6.585802], [8.358512, 6.334559, 5.858933]]}, "relaxed_by_dft_angstrom": {"symbols": ["Pt", "Pt", "Pt", "Pt", "Pt", "Pt", "Pt", "Pt", "Pt", "Pt", "Pt", "Pt", "Pt", "Pt", "Pt", "Pt", "Pt", "Pt", "Pt", "Hf", "Pt", "Pt", "Pt", "Pt", "Pt", "Pt", "Pt", "Pt", "Pt", "Pt", "Pt", "Pt", "Pt", "Pt", "Pt", "Pt", "Pt", "Pt", "Pt", "Pt", "Pt", "Pt", "Pt", "Pt", "Pt", "Pt", "Pt", "Pt", "Pt", "Pt", "Pt", "Pt", "Pt", "Pt", "Pt", "Pt", "Pt", "Pt", "Pt", "Pt", "Pt", "Pt", "Pt", "Pt", "Pt", "Pt", "Pt", "Pt", "Pt", "Pt", "Pt", "Pt", "Pt", "Pt", "Pt", "Pt", "Pt", "Pt", "Pt", "Pt", "Pt", "Pt", "Pt", "Pt", "Pt", "Pt", "Pt", "Pt"], "cell": [[7.8796, 0.0, 0.0], [0.0, 8.809661, 0.0], [1.9699, 1.321449, 20.163874]], "positions": [[4.419455, 8.912568, 15.583785], [6.391867, 1.975093, 16.798744], [4.421106, 3.728863, 17.421205], [4.4192, 9.858277, 18.397841], [6.39192, 2.879525, 19.299227], [0.480471, 7.740329, 0.014655], [2.451322, 0.700319, 0.863797], [4.420682, 2.543013, 1.75208], [4.420604, 8.656949, 2.768972], [2.471404, 1.619839, 3.352465], [2.465384, 7.900856, 4.632075], [2.444743, 1.707927, 14.336936], [4.416197, 3.450954, 13.766071], [2.458349, 5.210903, 12.768272], [2.46079, 2.644828, 11.831755], [4.417616, 4.417298, 11.006549], [8.35761, 1.782926, 10.087437], [2.454798, 3.548016, 9.195151], [4.418009, 5.26119, 8.342424], [4.417944, 2.693306, 7.369364], [2.442709, 4.4499, 6.444319], [2.389816, 1.790163, 5.825927], [6.38713, 4.501968, 15.579936], [8.364336, 6.38611, 16.810402], [6.393584, 8.132635, 17.417484], [6.391911, 5.459262, 18.406047], [8.364704, 7.291269, 19.315837], [2.445817, 3.338666, 0.00884], [4.421401, 5.113168, 0.873027], [6.388866, 6.943203, 1.79238], [6.396702, 4.26699, 2.775485], [4.420558, 5.997967, 3.381306], [4.419218, 3.42217, 4.605801], [4.418939, 6.119728, 14.353434], [6.389802, 7.869913, 13.754714], [4.417668, 9.605423, 12.750818], [4.417801, 7.047019, 11.860088], [6.378766, 8.817992, 10.982961], [2.461807, 6.155664, 10.117452], [4.417901, 7.954622, 9.239648], [6.354823, 0.915302, 8.356026], [6.354206, 7.114349, 7.486423], [4.417928, 8.865584, 6.442389], [4.417951, 6.173913, 5.841916], [8.358115, 8.902571, 15.555046], [2.450699, 1.984106, 16.799439], [8.359815, 3.72845, 17.417143], [8.362468, 9.858435, 18.396404], [2.449862, 2.879244, 19.307234], [4.421673, 7.737992, 0.007887], [6.390442, 0.70049, 0.86566], [0.481336, 2.540308, 1.786373], [0.48054, 8.684034, 2.776067], [6.369981, 1.619934, 3.353119], [6.373009, 7.900972, 4.633002], [6.390585, 1.710466, 14.334817], [8.359468, 3.458155, 13.749878], [6.377188, 5.210191, 12.768098], [6.374451, 2.645282, 11.830854], [8.357421, 4.426064, 11.038911], [4.417603, 1.809127, 10.073972], [6.380664, 3.547861, 9.194917], [8.35745, 5.297652, 8.356908], [8.357717, 2.720691, 7.464528], [6.393568, 4.449707, 6.443714], [6.446173, 1.789992, 5.82616], [2.450659, 4.511541, 15.582681], [4.41842, 6.385699, 16.813696], [2.447574, 8.138008, 17.414466], [2.450366, 5.460583, 18.414282], [4.417066, 7.292034, 19.317838], [6.396249, 3.338173, 0.009606], [0.480757, 5.118238, 0.892322], [2.452729, 6.94358, 1.792265], [2.444537, 4.266798, 2.775517], [0.481014, 6.043179, 3.398205], [0.479512, 3.567987, 4.652644], [8.356176, 6.111678, 14.346829], [2.446138, 7.868659, 13.754534], [8.357473, 9.629404, 12.718046], [8.357404, 7.049157, 11.858596], [2.456372, 8.817768, 10.982936], [6.373701, 6.155791, 10.117465], [8.357684, 7.9077, 9.254027], [2.48082, 0.91534, 8.356131], [2.481965, 7.114571, 7.486591], [8.357924, 8.868197, 6.591141], [8.358081, 6.32772, 5.865795]]}}, {"cell": "Σ5(210) tilt boundary with one Hf", "site": "in place of one Pt, 0.1 Å from site 4, 11 neighbours at 2.73–2.94 Å and the next at 3.48", "energy_from_the_grain_eV": -0.092, "k_mesh": [4, 4, 2], "energy_eV": -1106429.8587784085, "stress_GPa": [[4.3278, 0.0022, -0.008], [0.0022, 2.9485, -0.0681], [-0.008, -0.0681, -1.8621]], "total_site_moment_bohr_magnetons": 0.0, "start_made_by": "relaxation in the learned potential PET-OMat", "start_angstrom": {"symbols": ["Pt", "Pt", "Pt", "Pt", "Pt", "Pt", "Pt", "Pt", "Pt", "Pt", "Pt", "Pt", "Pt", "Pt", "Pt", "Pt", "Pt", "Pt", "Pt", "Pt", "Pt", "Pt", "Pt", "Pt", "Pt", "Pt", "Pt", "Pt", "Pt", "Pt", "Pt", "Pt", "Pt", "Pt", "Pt", "Pt", "Pt", "Pt", "Pt", "Pt", "Pt", "Pt", "Pt", "Pt", "Pt", "Pt", "Pt", "Pt", "Pt", "Pt", "Pt", "Pt", "Pt", "Pt", "Pt", "Pt", "Pt", "Pt", "Pt", "Pt", "Pt", "Pt", "Pt", "Pt", "Pt", "Pt", "Pt", "Pt", "Pt", "Pt", "Pt", "Pt", "Pt", "Pt", "Pt", "Pt", "Pt", "Pt", "Pt", "Pt", "Pt", "Pt", "Pt", "Pt", "Pt", "Pt", "Hf", "Pt"], "cell": [[7.8796, 0.0, 0.0], [0.0, 8.809661, 0.0], [1.9699, 1.321449, 20.163874]], "positions": [[4.417532, 8.896665, 15.565428], [6.39392, 1.977312, 16.810074], [4.421363, 3.722646, 17.416725], [4.422083, 9.854157, 18.406053], [6.393328, 2.875043, 19.315072], [0.483926, 7.737416, 0.02758], [2.441872, 0.694099, 0.874951], [4.423051, 2.536545, 1.786226], [4.422019, 8.668602, 2.759067], [2.460198, 1.61692, 3.371944], [2.46769, 7.889662, 4.663898], [2.446754, 1.707179, 14.347324], [4.417365, 3.469249, 13.750145], [2.443385, 5.225217, 12.736391], [2.430541, 2.647248, 11.865473], [4.416474, 4.41059, 11.000896], [8.356275, 1.780911, 10.102728], [2.429062, 3.541437, 9.238385], [4.416371, 5.281064, 8.378171], [4.416959, 2.717388, 7.50352], [2.432983, 4.46248, 6.493857], [2.486912, 1.822011, 5.836003], [6.386645, 4.499941, 15.569536], [8.357925, 6.379848, 16.812347], [6.389798, 8.1323, 17.424515], [6.390311, 5.45076, 18.406391], [8.370846, 7.284021, 19.315304], [2.453993, 3.326688, 0.008054], [4.422804, 5.104634, 0.864132], [6.402832, 6.941658, 1.798179], [6.411564, 4.256531, 2.758347], [4.423448, 6.018681, 3.352784], [4.418464, 3.639164, 4.640806], [4.414548, 6.128681, 14.332738], [6.38943, 7.87072, 13.731972], [4.416932, 9.617129, 12.739556], [4.417094, 7.050385, 11.82309], [6.396619, 8.820898, 10.9701], [2.439492, 6.194858, 10.085965], [4.416448, 7.960607, 9.204835], [6.393277, 0.911949, 8.344143], [6.382829, 7.139732, 7.446376], [4.416748, 8.873393, 6.476161], [4.415055, 6.201266, 5.845818], [8.357484, 8.906427, 15.578361], [2.4535, 1.970505, 16.806993], [8.363484, 3.724769, 17.4168], [8.363206, 9.853998, 18.407821], [2.453237, 2.875626, 19.307295], [4.422607, 7.734133, 0.021836], [6.404794, 0.694187, 0.874947], [0.482827, 2.518894, 1.773052], [0.4814, 8.653672, 2.860685], [6.385634, 1.617567, 3.372177], [6.368044, 7.890004, 4.663819], [6.384836, 1.706192, 14.350865], [8.355327, 3.468513, 13.759933], [6.389542, 5.22563, 12.737935], [6.401992, 2.646946, 11.867146], [8.355646, 4.42275, 10.997393], [4.416418, 1.791613, 10.144401], [6.404015, 3.541022, 9.239198], [8.35619, 5.333, 8.365287], [8.35661, 2.706407, 7.451164], [6.398537, 4.462447, 6.495407], [6.346447, 1.822242, 5.836206], [2.450252, 4.492833, 15.56691], [4.428459, 6.37639, 16.798953], [2.454372, 8.125947, 17.414136], [2.455033, 5.449974, 18.399042], [4.415533, 7.283542, 19.311728], [6.392416, 3.327661, 0.007355], [0.484327, 5.10378, 0.875628], [2.442548, 6.94166, 1.798038], [2.433475, 4.256035, 2.757867], [0.48366, 5.987596, 3.392997], [0.479028, 3.350392, 4.632742], [8.357884, 6.129825, 14.354222], [2.443668, 7.871833, 13.729437], [8.355318, 9.613982, 12.742383], [8.355368, 7.048401, 11.84278], [2.435547, 8.820753, 10.970699], [6.393162, 6.194403, 10.086179], [8.355911, 7.985353, 9.148158], [2.440618, 0.91174, 8.344353], [2.449134, 7.14021, 7.44595], [8.357474, 8.871983, 6.385517], [8.354559, 6.210983, 5.852371]]}, "relaxed_by_dft_angstrom": {"symbols": ["Pt", "Pt", "Pt", "Pt", "Pt", "Pt", "Pt", "Pt", "Pt", "Pt", "Pt", "Pt", "Pt", "Pt", "Pt", "Pt", "Pt", "Pt", "Pt", "Pt", "Pt", "Pt", "Pt", "Pt", "Pt", "Pt", "Pt", "Pt", "Pt", "Pt", "Pt", "Pt", "Pt", "Pt", "Pt", "Pt", "Pt", "Pt", "Pt", "Pt", "Pt", "Pt", "Pt", "Pt", "Pt", "Pt", "Pt", "Pt", "Pt", "Pt", "Pt", "Pt", "Pt", "Pt", "Pt", "Pt", "Pt", "Pt", "Pt", "Pt", "Pt", "Pt", "Pt", "Pt", "Pt", "Pt", "Pt", "Pt", "Pt", "Pt", "Pt", "Pt", "Pt", "Pt", "Pt", "Pt", "Pt", "Pt", "Pt", "Pt", "Pt", "Pt", "Pt", "Pt", "Pt", "Pt", "Hf", "Pt"], "cell": [[7.8796, 0.0, 0.0], [0.0, 8.809661, 0.0], [1.9699, 1.321449, 20.163874]], "positions": [[4.418234, 8.878775, 15.561685], [6.395486, 1.976185, 16.814744], [4.418325, 3.718931, 17.416161], [4.422108, 9.853874, 18.404036], [6.391925, 2.87641, 19.316033], [0.483411, 7.742005, 0.023545], [2.439754, 0.702996, 0.87596], [4.421612, 2.54069, 1.788336], [4.42183, 8.675714, 2.759055], [2.465063, 1.61255, 3.380385], [2.477035, 7.852141, 4.641959], [2.448334, 1.698783, 14.352717], [4.418647, 3.467644, 13.75514], [2.44042, 5.223672, 12.736365], [2.432278, 2.64498, 11.87438], [4.416878, 4.409999, 11.008601], [8.355837, 1.781555, 10.111543], [2.425289, 3.53516, 9.248485], [4.417108, 5.286746, 8.391713], [4.417013, 2.717056, 7.517633], [2.446462, 4.465309, 6.514955], [2.490344, 1.843439, 5.841621], [6.388471, 4.495703, 15.570448], [8.357735, 6.372737, 16.81209], [6.388456, 8.129326, 17.421617], [6.390324, 5.44915, 18.408967], [8.367362, 7.285744, 19.31442], [2.452792, 3.330161, 0.008945], [4.421375, 5.111976, 0.867314], [6.404789, 6.948887, 1.794741], [6.406851, 4.259126, 2.755564], [4.422109, 6.031488, 3.35834], [4.419575, 3.652762, 4.638065], [4.414228, 6.12509, 14.331249], [6.388721, 7.867476, 13.723787], [4.417404, 9.615233, 12.742582], [4.416922, 7.049237, 11.819918], [6.39805, 8.823737, 10.967289], [2.439646, 6.197558, 10.082639], [4.417025, 7.964005, 9.194008], [6.389871, 0.91211, 8.336527], [6.391157, 7.146834, 7.437806], [4.416788, 8.879999, 6.452813], [4.417666, 6.209286, 5.860945], [8.35906, 8.894084, 15.577447], [2.450321, 1.96646, 16.811628], [8.364928, 3.723728, 17.420987], [8.362643, 9.852652, 18.408184], [2.452739, 2.878814, 19.307875], [4.421506, 7.741046, 0.018831], [6.404644, 0.702725, 0.876286], [0.482666, 2.52206, 1.777103], [0.481006, 8.661447, 2.854599], [6.378741, 1.613828, 3.379987], [6.360664, 7.854404, 4.642722], [6.384494, 1.697363, 14.357005], [8.354938, 3.466858, 13.771646], [6.392954, 5.225345, 12.738555], [6.400602, 2.64583, 11.877059], [8.355929, 4.419969, 11.004535], [4.417128, 1.789955, 10.149426], [6.408171, 3.534972, 9.248394], [8.356538, 5.32361, 8.37266], [8.356997, 2.700942, 7.455199], [6.387991, 4.464952, 6.515322], [6.343568, 1.84265, 5.841659], [2.449144, 4.484343, 15.563492], [4.427808, 6.366397, 16.800996], [2.454772, 8.122117, 17.413064], [2.454379, 5.451078, 18.400855], [4.4169, 7.285518, 19.311078], [6.3918, 3.331001, 0.009384], [0.483196, 5.108847, 0.876849], [2.439261, 6.949474, 1.794565], [2.436195, 4.259258, 2.756137], [0.482266, 5.986139, 3.397629], [0.479218, 3.368269, 4.619738], [8.358452, 6.132488, 14.349645], [2.445, 7.868804, 13.720588], [8.355606, 9.612938, 12.746079], [8.356468, 7.051694, 11.828463], [2.43508, 8.823738, 10.966714], [6.394071, 6.197468, 10.08301], [8.356673, 7.9944, 9.135718], [2.444073, 0.912114, 8.336478], [2.443084, 7.14633, 7.437583], [8.357749, 8.873599, 6.332571], [8.356555, 6.187556, 5.864356]]}}, {"cell": "clean Σ9(221) tilt boundary", "k_mesh": [4, 4, 2], "energy_eV": -1203525.8249037806, "stress_GPa": [[3.3946, -0.0, -0.0], [-0.0, 2.3259, 0.1208], [-0.0, 0.1208, -1.2792]], "total_site_moment_bohr_magnetons": 0.0, "start_made_by": "relaxation in the learned potential PET-OMat", "start_angstrom": {"symbols": ["Pt", "Pt", "Pt", "Pt", "Pt", "Pt", "Pt", "Pt", "Pt", "Pt", "Pt", "Pt", "Pt", "Pt", "Pt", "Pt", "Pt", "Pt", "Pt", "Pt", "Pt", "Pt", "Pt", "Pt", "Pt", "Pt", "Pt", "Pt", "Pt", "Pt", "Pt", "Pt", "Pt", "Pt", "Pt", "Pt", "Pt", "Pt", "Pt", "Pt", "Pt", "Pt", "Pt", "Pt", "Pt", "Pt", "Pt", "Pt", "Pt", "Pt", "Pt", "Pt", "Pt", "Pt", "Pt", "Pt", "Pt", "Pt", "Pt", "Pt", "Pt", "Pt", "Pt", "Pt", "Pt", "Pt", "Pt", "Pt", "Pt", "Pt", "Pt", "Pt", "Pt", "Pt", "Pt", "Pt", "Pt", "Pt", "Pt", "Pt", "Pt", "Pt", "Pt", "Pt", "Pt", "Pt", "Pt", "Pt", "Pt", "Pt", "Pt", "Pt", "Pt", "Pt", "Pt", "Pt"], "cell": [[8.357578, -0.0, -0.0], [-0.0, 8.357578, -0.0], [0.0, -0.835758, 21.700238]], "positions": [[0.687233, 4.968288, 16.364785], [2.080163, 0.817056, 17.518938], [0.687233, 3.093377, 18.173391], [2.080163, 5.440417, 18.677649], [0.687233, -0.65236, 19.332204], [2.080163, 1.646918, 20.132494], [0.687233, 4.044079, 20.742742], [2.080163, 6.387118, 21.317211], [0.687233, 1.113119, 0.409642], [2.080163, 3.456158, 0.984111], [0.687233, 5.853319, 1.594359], [2.080163, 8.152597, 2.394649], [0.687233, 2.059821, 3.049204], [2.080163, 4.40686, 3.553462], [0.687233, 6.683182, 4.207915], [2.080163, 2.531949, 5.362068], [2.080163, 7.262632, 15.732146], [0.687233, 1.244306, 15.19602], [2.080163, 3.504013, 14.542173], [0.687233, 5.818249, 13.769785], [2.080163, -0.184557, 13.14174], [0.687233, 2.145994, 12.554243], [2.080163, 4.441418, 11.825982], [0.687233, 6.758152, 11.163267], [2.080163, 0.742085, 10.563586], [0.687233, 3.058819, 9.900871], [2.080163, 5.354244, 9.17261], [0.687233, 7.684794, 8.585113], [2.080163, 1.681988, 7.957068], [0.687233, 3.996224, 7.18468], [2.080163, 6.255931, 6.530833], [0.687233, 0.237605, 5.994707], [3.473093, 4.968288, 16.364785], [4.866022, 0.817056, 17.518938], [3.473093, 3.093377, 18.173391], [4.866022, 5.440417, 18.677649], [3.473093, -0.65236, 19.332204], [4.866022, 1.646918, 20.132494], [3.473093, 4.044079, 20.742742], [4.866022, 6.387118, 21.317211], [3.473093, 1.113119, 0.409642], [4.866022, 3.456158, 0.984111], [3.473093, 5.853319, 1.594359], [4.866022, 8.152597, 2.394649], [3.473093, 2.059821, 3.049204], [4.866022, 4.40686, 3.553462], [3.473093, 6.683182, 4.207915], [4.866022, 2.531949, 5.362068], [4.866022, 7.262632, 15.732146], [3.473093, 1.244306, 15.19602], [4.866022, 3.504013, 14.542173], [3.473093, 5.818249, 13.769785], [4.866022, -0.184557, 13.14174], [3.473093, 2.145994, 12.554243], [4.866022, 4.441418, 11.825982], [3.473093, 6.758152, 11.163267], [4.866022, 0.742085, 10.563586], [3.473093, 3.058819, 9.900871], [4.866022, 5.354244, 9.17261], [3.473093, 7.684794, 8.585113], [4.866022, 1.681988, 7.957068], [3.473093, 3.996224, 7.18468], [4.866022, 6.255931, 6.530833], [3.473093, 0.237605, 5.994707], [6.258952, 4.968288, 16.364785], [7.651882, 0.817056, 17.518938], [6.258952, 3.093377, 18.173391], [7.651882, 5.440417, 18.677649], [6.258952, -0.65236, 19.332204], [7.651882, 1.646918, 20.132494], [6.258952, 4.044079, 20.742742], [7.651882, 6.387118, 21.317211], [6.258952, 1.113119, 0.409642], [7.651882, 3.456158, 0.984111], [6.258952, 5.853319, 1.594359], [7.651882, 8.152597, 2.394649], [6.258952, 2.059821, 3.049204], [7.651882, 4.40686, 3.553462], [6.258952, 6.683182, 4.207915], [7.651882, 2.531949, 5.362068], [7.651882, 7.262632, 15.732146], [6.258952, 1.244306, 15.19602], [7.651882, 3.504013, 14.542173], [6.258952, 5.818249, 13.769785], [7.651882, -0.184557, 13.14174], [6.258952, 2.145994, 12.554243], [7.651882, 4.441418, 11.825982], [6.258952, 6.758152, 11.163267], [7.651882, 0.742085, 10.563586], [6.258952, 3.058819, 9.900871], [7.651882, 5.354244, 9.17261], [6.258952, 7.684794, 8.585113], [7.651882, 1.681988, 7.957068], [6.258952, 3.996224, 7.18468], [7.651882, 6.255931, 6.530833], [6.258952, 0.237605, 5.994707]]}, "relaxed_by_dft_angstrom": {"symbols": ["Pt", "Pt", "Pt", "Pt", "Pt", "Pt", "Pt", "Pt", "Pt", "Pt", "Pt", "Pt", "Pt", "Pt", "Pt", "Pt", "Pt", "Pt", "Pt", "Pt", "Pt", "Pt", "Pt", "Pt", "Pt", "Pt", "Pt", "Pt", "Pt", "Pt", "Pt", "Pt", "Pt", "Pt", "Pt", "Pt", "Pt", "Pt", "Pt", "Pt", "Pt", "Pt", "Pt", "Pt", "Pt", "Pt", "Pt", "Pt", "Pt", "Pt", "Pt", "Pt", "Pt", "Pt", "Pt", "Pt", "Pt", "Pt", "Pt", "Pt", "Pt", "Pt", "Pt", "Pt", "Pt", "Pt", "Pt", "Pt", "Pt", "Pt", "Pt", "Pt", "Pt", "Pt", "Pt", "Pt", "Pt", "Pt", "Pt", "Pt", "Pt", "Pt", "Pt", "Pt", "Pt", "Pt", "Pt", "Pt", "Pt", "Pt", "Pt", "Pt", "Pt", "Pt", "Pt", "Pt"], "cell": [[8.357578, 0.0, 0.0], [0.0, 8.357578, 0.0], [0.0, -0.835758, 21.700238]], "positions": [[0.687233, 4.967512, 16.358728], [2.080163, 0.787674, 17.532526], [0.687233, 3.085748, 18.166855], [2.080163, 5.41784, 18.670108], [0.687233, -0.672473, 19.336219], [2.080163, 1.645806, 20.129926], [0.687233, 4.046754, 20.746951], [2.080163, 6.384783, 21.322869], [0.687233, 1.115454, 0.403984], [2.080163, 3.453483, 0.979902], [0.687233, 5.854431, 1.596927], [2.080163, 8.172711, 2.390634], [0.687233, 2.082397, 3.056745], [2.080163, 4.414489, 3.559998], [0.687233, 6.712563, 4.194327], [2.080163, 2.532725, 5.368125], [2.080163, 7.266, 15.711458], [0.687233, 1.245569, 15.215263], [2.080163, 3.506523, 14.548405], [0.687233, 5.819234, 13.757438], [2.080163, -0.182701, 13.127717], [0.687233, 2.153963, 12.572871], [2.080163, 4.440197, 11.824924], [0.687233, 6.74884, 11.146258], [2.080163, 0.751398, 10.580595], [0.687233, 3.06004, 9.901929], [2.080163, 5.346274, 9.153982], [0.687233, 7.682938, 8.599136], [2.080163, 1.681003, 7.969415], [0.687233, 3.993714, 7.178448], [2.080163, 6.254669, 6.51159], [0.687233, 0.234237, 6.015395], [3.473093, 4.967512, 16.358728], [4.866022, 0.787674, 17.532526], [3.473093, 3.085748, 18.166855], [4.866022, 5.41784, 18.670108], [3.473093, -0.672473, 19.336219], [4.866022, 1.645806, 20.129926], [3.473093, 4.046754, 20.746951], [4.866022, 6.384783, 21.322869], [3.473093, 1.115454, 0.403984], [4.866022, 3.453483, 0.979902], [3.473093, 5.854431, 1.596927], [4.866022, 8.172711, 2.390634], [3.473093, 2.082397, 3.056745], [4.866022, 4.414489, 3.559998], [3.473093, 6.712563, 4.194327], [4.866022, 2.532725, 5.368125], [4.866022, 7.266, 15.711458], [3.473093, 1.245569, 15.215263], [4.866022, 3.506523, 14.548405], [3.473093, 5.819234, 13.757438], [4.866022, -0.182701, 13.127717], [3.473093, 2.153963, 12.572871], [4.866022, 4.440197, 11.824924], [3.473093, 6.74884, 11.146258], [4.866022, 0.751398, 10.580595], [3.473093, 3.06004, 9.901929], [4.866022, 5.346274, 9.153982], [3.473093, 7.682938, 8.599136], [4.866022, 1.681003, 7.969415], [3.473093, 3.993714, 7.178448], [4.866022, 6.254669, 6.51159], [3.473093, 0.234237, 6.015395], [6.258952, 4.967512, 16.358728], [7.651882, 0.787674, 17.532526], [6.258952, 3.085748, 18.166855], [7.651882, 5.41784, 18.670108], [6.258952, -0.672473, 19.336219], [7.651882, 1.645806, 20.129926], [6.258952, 4.046754, 20.746951], [7.651882, 6.384783, 21.322869], [6.258952, 1.115454, 0.403984], [7.651882, 3.453483, 0.979902], [6.258952, 5.854431, 1.596927], [7.651882, 8.172711, 2.390634], [6.258952, 2.082397, 3.056745], [7.651882, 4.414489, 3.559998], [6.258952, 6.712563, 4.194327], [7.651882, 2.532725, 5.368125], [7.651882, 7.266, 15.711458], [6.258952, 1.245569, 15.215263], [7.651882, 3.506523, 14.548405], [6.258952, 5.819234, 13.757438], [7.651882, -0.182701, 13.127717], [6.258952, 2.153963, 12.572871], [7.651882, 4.440197, 11.824924], [6.258952, 6.74884, 11.146258], [7.651882, 0.751398, 10.580595], [6.258952, 3.06004, 9.901929], [7.651882, 5.346274, 9.153982], [6.258952, 7.682938, 8.599136], [7.651882, 1.681003, 7.969415], [6.258952, 3.993714, 7.178448], [7.651882, 6.254669, 6.51159], [6.258952, 0.234237, 6.015395]]}}, {"cell": "Σ9(221) tilt boundary with one Hf", "site": "in place of one Pt, 0.1 Å from site 8, with like sites only 2.78 Å apart, 12 neighbours at 2.71–2.83 Å and the next at 3.86", "energy_from_the_grain_eV": -0.332, "k_mesh": [4, 4, 2], "energy_eV": -1206727.0871127502, "stress_GPa": [[2.836, -0.0, -0.0], [-0.0, 1.6248, -0.0523], [-0.0, -0.0523, -1.7391]], "total_site_moment_bohr_magnetons": 0.0, "start_made_by": "relaxation in the learned potential PET-OMat", "start_angstrom": {"symbols": ["Pt", "Pt", "Pt", "Pt", "Pt", "Pt", "Pt", "Pt", "Pt", "Pt", "Pt", "Pt", "Pt", "Pt", "Pt", "Pt", "Pt", "Pt", "Pt", "Pt", "Pt", "Pt", "Pt", "Pt", "Pt", "Pt", "Pt", "Pt", "Pt", "Pt", "Pt", "Pt", "Pt", "Pt", "Pt", "Pt", "Pt", "Pt", "Pt", "Pt", "Pt", "Pt", "Pt", "Pt", "Pt", "Pt", "Pt", "Pt", "Pt", "Pt", "Pt", "Pt", "Pt", "Pt", "Pt", "Pt", "Pt", "Pt", "Pt", "Pt", "Pt", "Pt", "Pt", "Pt", "Pt", "Pt", "Pt", "Pt", "Pt", "Pt", "Hf", "Pt", "Pt", "Pt", "Pt", "Pt", "Pt", "Pt", "Pt", "Pt", "Pt", "Pt", "Pt", "Pt", "Pt", "Pt", "Pt", "Pt", "Pt", "Pt", "Pt", "Pt", "Pt", "Pt", "Pt", "Pt"], "cell": [[8.357578, 0.0, 0.0], [0.0, 8.357578, 0.0], [0.0, -0.835758, 21.700238]], "positions": [[0.694734, 4.949456, 16.342581], [2.081107, 0.780508, 17.538418], [0.674994, 3.083497, 18.161912], [2.081107, 5.380625, 18.678167], [0.714215, -0.677172, 19.364626], [2.081107, 1.677767, 20.138948], [0.647288, 4.065016, 20.731362], [2.081107, 6.394779, 21.345671], [0.702164, 1.174942, 0.438058], [2.081107, 3.513967, 0.991001], [0.687367, 5.863125, 1.601699], [2.081107, 8.163905, 2.400346], [0.696656, 2.045785, 3.095002], [2.081107, 4.414648, 3.569131], [0.682235, 6.71164, 4.209276], [2.081107, 2.563817, 5.389944], [2.081107, 7.25532, 15.721238], [0.685358, 1.23198, 15.221473], [2.081107, 3.48243, 14.534034], [0.689266, 5.811303, 13.759028], [2.081107, -0.188702, 13.13533], [0.687061, 2.143698, 12.571651], [2.081107, 4.434284, 11.827066], [0.688146, 6.747711, 11.154341], [2.081107, 0.748739, 10.583301], [0.688329, 3.059923, 9.905272], [2.081107, 5.351504, 9.16459], [0.688745, 7.689054, 8.60414], [2.081107, 1.685289, 7.973696], [0.686041, 4.004576, 7.190482], [2.081107, 6.266426, 6.521237], [0.688924, 0.248577, 6.014729], [3.46748, 4.949456, 16.342581], [4.850196, 0.766361, 17.547393], [3.48722, 3.083497, 18.161912], [4.875041, 5.470163, 18.656024], [3.448, -0.677172, 19.364626], [4.873334, 1.662181, 20.139278], [3.514926, 4.065016, 20.731362], [4.878105, 6.3845, 21.319429], [3.46005, 1.174942, 0.438058], [4.877789, 3.498732, 0.967671], [3.474848, 5.863125, 1.601699], [4.872776, 8.160393, 2.389678], [3.465559, 2.045785, 3.095002], [4.865257, 4.42096, 3.553623], [3.479979, 6.71164, 4.209276], [4.874564, 2.550175, 5.371596], [4.862687, 7.2556, 15.720569], [3.476856, 1.23198, 15.221473], [4.868696, 3.490673, 14.546661], [3.472949, 5.811303, 13.759028], [4.866782, -0.188543, 13.135076], [3.475153, 2.143698, 12.571651], [4.866525, 4.43396, 11.82963], [3.474068, 6.747711, 11.154341], [4.866181, 0.751309, 10.586421], [3.473885, 3.059923, 9.905272], [4.866916, 5.349021, 9.165911], [3.473469, 7.689054, 8.60414], [4.865702, 1.689185, 7.973915], [3.476173, 4.004576, 7.190482], [4.864935, 6.270825, 6.535419], [3.473291, 0.248577, 6.014729], [6.259896, 4.976051, 16.334616], [7.669596, 0.766361, 17.547393], [6.259896, 3.08885, 18.132326], [7.644752, 5.470163, 18.656024], [6.259896, -0.642389, 19.360306], [7.646458, 1.662181, 20.139278], [6.259896, 4.052551, 20.672099], [7.641688, 6.3845, 21.319429], [6.259896, 1.131063, 0.411799], [7.642004, 3.498732, 0.967671], [6.259896, 5.861455, 1.588118], [7.647017, 8.160393, 2.389678], [6.259896, 2.089195, 3.039762], [7.654536, 4.42096, 3.553623], [6.259896, 6.721649, 4.243374], [7.645228, 2.550175, 5.371596], [7.657105, 7.2556, 15.720569], [6.259896, 1.227503, 15.227629], [7.651096, 3.490673, 14.546661], [6.259896, 5.815574, 13.75268], [7.65301, -0.188543, 13.135076], [6.259896, 2.145514, 12.57716], [7.653267, 4.43396, 11.82963], [6.259896, 6.748291, 11.154082], [7.653611, 0.751309, 10.586421], [6.259896, 3.059677, 9.907125], [7.652876, 5.349021, 9.165911], [6.259896, 7.690001, 8.614572], [7.65409, 1.689185, 7.973915], [6.259896, 4.003953, 7.186341], [7.654857, 6.270825, 6.535419], [6.259896, 0.253979, 6.035761]]}, "relaxed_by_dft_angstrom": {"symbols": ["Pt", "Pt", "Pt", "Pt", "Pt", "Pt", "Pt", "Pt", "Pt", "Pt", "Pt", "Pt", "Pt", "Pt", "Pt", "Pt", "Pt", "Pt", "Pt", "Pt", "Pt", "Pt", "Pt", "Pt", "Pt", "Pt", "Pt", "Pt", "Pt", "Pt", "Pt", "Pt", "Pt", "Pt", "Pt", "Pt", "Pt", "Pt", "Pt", "Pt", "Pt", "Pt", "Pt", "Pt", "Pt", "Pt", "Pt", "Pt", "Pt", "Pt", "Pt", "Pt", "Pt", "Pt", "Pt", "Pt", "Pt", "Pt", "Pt", "Pt", "Pt", "Pt", "Pt", "Pt", "Pt", "Pt", "Pt", "Pt", "Pt", "Pt", "Hf", "Pt", "Pt", "Pt", "Pt", "Pt", "Pt", "Pt", "Pt", "Pt", "Pt", "Pt", "Pt", "Pt", "Pt", "Pt", "Pt", "Pt", "Pt", "Pt", "Pt", "Pt", "Pt", "Pt", "Pt", "Pt"], "cell": [[8.357578, 0.0, 0.0], [0.0, 8.357578, 0.0], [0.0, -0.835758, 21.700238]], "positions": [[0.690589, 4.941294, 16.349908], [2.081107, 0.788619, 17.527382], [0.685469, 3.079996, 18.169422], [2.081107, 5.387033, 18.682913], [0.709409, -0.669648, 19.350751], [2.081107, 1.662011, 20.142867], [0.657258, 4.059929, 20.739766], [2.081107, 6.400974, 21.338776], [0.701271, 1.16844, 0.442156], [2.081107, 3.516519, 0.993956], [0.691193, 5.874031, 1.605882], [2.081107, 8.158523, 2.405041], [0.696278, 2.03932, 3.091951], [2.081107, 4.4145, 3.565171], [0.680745, 6.708165, 4.217681], [2.081107, 2.562506, 5.385278], [2.081107, 7.247417, 15.724033], [0.687007, 1.227937, 15.211245], [2.081107, 3.483998, 14.536095], [0.688143, 5.807908, 13.763041], [2.081107, -0.190795, 13.135763], [0.687074, 2.143255, 12.56779], [2.081107, 4.434447, 11.828615], [0.687652, 6.748937, 11.157164], [2.081107, 0.748201, 10.57985], [0.687804, 3.061228, 9.903853], [2.081107, 5.352495, 9.169064], [0.689044, 7.690497, 8.603874], [2.081107, 1.689596, 7.972018], [0.687026, 4.008046, 7.18803], [2.081107, 6.271425, 6.527536], [0.688678, 0.253453, 6.014301], [3.471625, 4.941294, 16.349908], [4.853112, 0.787849, 17.533812], [3.476746, 3.079996, 18.169422], [4.864575, 5.469359, 18.666954], [3.452805, -0.669648, 19.350751], [4.872455, 1.655036, 20.143674], [3.504956, 4.059929, 20.739766], [4.877887, 6.382772, 21.312917], [3.460943, 1.16844, 0.442156], [4.875194, 3.49892, 0.973536], [3.471021, 5.874031, 1.605882], [4.87295, 8.15474, 2.386975], [3.465936, 2.03932, 3.091951], [4.858683, 4.419338, 3.548439], [3.481469, 6.708165, 4.217681], [4.874763, 2.553203, 5.370159], [4.860351, 7.255958, 15.721432], [3.475207, 1.227937, 15.211245], [4.871017, 3.490214, 14.551268], [3.474071, 5.807908, 13.763041], [4.866557, -0.189428, 13.13437], [3.47514, 2.143255, 12.56779], [4.866467, 4.433934, 11.830463], [3.474562, 6.748937, 11.157164], [4.867134, 0.75117, 10.581415], [3.47441, 3.061228, 9.903853], [4.866761, 5.352065, 9.168283], [3.47317, 7.690497, 8.603874], [4.866686, 1.692335, 7.969728], [3.475188, 4.008046, 7.18803], [4.863959, 6.274295, 6.539826], [3.473536, 0.253453, 6.014301], [6.259896, 4.989804, 16.352221], [7.66668, 0.787849, 17.533812], [6.259896, 3.088233, 18.133081], [7.655217, 5.469359, 18.666954], [6.259896, -0.63601, 19.34656], [7.647337, 1.655036, 20.143674], [6.259896, 4.036891, 20.669948], [7.641905, 6.382772, 21.312917], [6.259896, 1.121964, 0.415096], [7.644598, 3.49892, 0.973536], [6.259896, 5.859851, 1.585917], [7.646842, 8.15474, 2.386975], [6.259896, 2.08289, 3.041307], [7.661109, 4.419338, 3.548439], [6.259896, 6.710237, 4.244166], [7.645029, 2.553203, 5.370159], [7.659441, 7.255958, 15.721432], [6.259896, 1.226869, 15.218442], [7.648775, 3.490214, 14.551268], [6.259896, 5.812335, 13.758685], [7.653235, -0.189428, 13.13437], [6.259896, 2.145935, 12.573661], [7.653325, 4.433934, 11.830463], [6.259896, 6.749404, 11.157467], [7.652658, 0.75117, 10.581415], [6.259896, 3.062141, 9.904888], [7.653031, 5.352065, 9.168283], [6.259896, 7.69219, 8.610062], [7.653106, 1.692335, 7.969728], [6.259896, 4.010278, 7.185226], [7.655833, 6.274295, 6.539826], [6.259896, 0.255858, 6.026504]]}}, {"cell": "Σ9(221) tilt boundary with one Hf", "site": "in place of one Pt, 0.0 Å from site 5, with like sites only 2.76 Å apart, 12 neighbours at 2.76–2.87 Å and the next at 3.81", "energy_from_the_grain_eV": -0.092, "k_mesh": [4, 4, 2], "energy_eV": -1206726.8492195217, "stress_GPa": [[2.6938, -0.0, -0.0], [-0.0, 1.4072, 0.2322], [-0.0, 0.2322, -1.5949]], "total_site_moment_bohr_magnetons": 0.0, "start_made_by": "relaxation in the learned potential PET-OMat", "start_angstrom": {"symbols": ["Pt", "Pt", "Pt", "Pt", "Pt", "Pt", "Pt", "Pt", "Pt", "Pt", "Pt", "Pt", "Pt", "Pt", "Pt", "Pt", "Pt", "Pt", "Pt", "Pt", "Pt", "Pt", "Pt", "Pt", "Pt", "Pt", "Pt", "Pt", "Pt", "Pt", "Pt", "Pt", "Pt", "Pt", "Pt", "Pt", "Pt", "Pt", "Pt", "Pt", "Hf", "Pt", "Pt", "Pt", "Pt", "Pt", "Pt", "Pt", "Pt", "Pt", "Pt", "Pt", "Pt", "Pt", "Pt", "Pt", "Pt", "Pt", "Pt", "Pt", "Pt", "Pt", "Pt", "Pt", "Pt", "Pt", "Pt", "Pt", "Pt", "Pt", "Pt", "Pt", "Pt", "Pt", "Pt", "Pt", "Pt", "Pt", "Pt", "Pt", "Pt", "Pt", "Pt", "Pt", "Pt", "Pt", "Pt", "Pt", "Pt", "Pt", "Pt", "Pt", "Pt", "Pt", "Pt", "Pt"], "cell": [[8.357578, 0.0, 0.0], [0.0, 8.357578, 0.0], [0.0, -0.835758, 21.700238]], "positions": [[0.693129, 5.010352, 16.358216], [2.082311, 0.798077, 17.540844], [0.663126, 3.086908, 18.116497], [2.074694, 5.391785, 18.692452], [0.692268, -0.692539, 19.342842], [2.085952, 1.64428, 20.121904], [0.671148, 3.979476, 20.74576], [2.076077, 6.358429, 21.336444], [0.724074, 1.09124, 0.402821], [2.087106, 3.426604, 0.977988], [0.677653, 5.871167, 1.604647], [2.085708, 8.181382, 2.403648], [0.691269, 2.070554, 3.064447], [2.077963, 4.413274, 3.562743], [0.666555, 6.642301, 4.239146], [2.073069, 2.534582, 5.38142], [2.082945, 7.290723, 15.711885], [0.686724, 1.273611, 15.222075], [2.082879, 3.52912, 14.552963], [0.689463, 5.839921, 13.755483], [2.081069, -0.161884, 13.132397], [0.688961, 2.172546, 12.579155], [2.081744, 4.454679, 11.828992], [0.688938, 6.767093, 11.155416], [2.081499, 0.7682, 10.585247], [0.688801, 3.072304, 9.907301], [2.082426, 5.360581, 9.165096], [0.691986, 7.705408, 8.610353], [2.08114, 1.692849, 7.971712], [0.68672, 4.013798, 7.19302], [2.086604, 6.271685, 6.530457], [0.689508, 0.240096, 6.003223], [3.474037, 5.000681, 16.367026], [4.865763, 0.798077, 17.540844], [3.474037, 3.089324, 18.156973], [4.873379, 5.391785, 18.692452], [3.474037, -0.675949, 19.369714], [4.862122, 1.64428, 20.121904], [3.474037, 4.034726, 20.751335], [4.871996, 6.358429, 21.336444], [3.474037, 1.097244, 0.369016], [4.860968, 3.426604, 0.977988], [3.474037, 5.840742, 1.606052], [4.862365, 8.181382, 2.403648], [3.474037, 2.126675, 3.031771], [4.87011, 4.413274, 3.562743], [3.474037, 6.71359, 4.198982], [4.875004, 2.534582, 5.38142], [4.865128, 7.290723, 15.711885], [3.474037, 1.267318, 15.222083], [4.865194, 3.52912, 14.552963], [3.474037, 5.83838, 13.759606], [4.867005, -0.161884, 13.132397], [3.474037, 2.171175, 12.577796], [4.86633, 4.454679, 11.828992], [3.474037, 6.766087, 11.153551], [4.866575, 0.7682, 10.585247], [3.474037, 3.073579, 9.904989], [4.865647, 5.360581, 9.165096], [3.474037, 7.698205, 8.605697], [4.866934, 1.692849, 7.971712], [3.474037, 4.003461, 7.181468], [4.86147, 6.271685, 6.530457], [3.474037, 0.246907, 6.009748], [6.254945, 5.010352, 16.358216], [7.652826, 0.777617, 17.535996], [6.284948, 3.086908, 18.116497], [7.652826, 5.398594, 18.687055], [6.255805, -0.692539, 19.342842], [7.652826, 1.595451, 20.121919], [6.276926, 3.979476, 20.74576], [7.652826, 6.363499, 21.32917], [6.224, 1.09124, 0.402821], [7.652826, 3.411565, 0.976278], [6.27042, 5.871167, 1.604647], [7.652826, 8.177337, 2.415979], [6.256805, 2.070554, 3.064447], [7.652826, 4.39243, 3.536757], [6.281519, 6.642301, 4.239146], [7.652826, 2.546217, 5.380687], [7.652826, 7.28713, 15.700663], [6.26135, 1.273611, 15.222075], [7.652826, 3.533935, 14.552338], [6.258611, 5.839921, 13.755483], [7.652826, -0.159269, 13.129918], [6.259113, 2.172546, 12.579155], [7.652826, 4.454862, 11.829803], [6.259136, 6.767093, 11.155416], [7.652826, 0.770009, 10.586963], [6.259272, 3.072304, 9.907301], [7.652826, 5.362064, 9.175945], [6.256087, 7.705408, 8.610353], [7.652826, 1.694519, 7.970543], [6.261353, 4.013798, 7.19302], [7.652826, 6.290113, 6.568723], [6.258565, 0.240096, 6.003223]]}, "relaxed_by_dft_angstrom": {"symbols": ["Pt", "Pt", "Pt", "Pt", "Pt", "Pt", "Pt", "Pt", "Pt", "Pt", "Pt", "Pt", "Pt", "Pt", "Pt", "Pt", "Pt", "Pt", "Pt", "Pt", "Pt", "Pt", "Pt", "Pt", "Pt", "Pt", "Pt", "Pt", "Pt", "Pt", "Pt", "Pt", "Pt", "Pt", "Pt", "Pt", "Pt", "Pt", "Pt", "Pt", "Hf", "Pt", "Pt", "Pt", "Pt", "Pt", "Pt", "Pt", "Pt", "Pt", "Pt", "Pt", "Pt", "Pt", "Pt", "Pt", "Pt", "Pt", "Pt", "Pt", "Pt", "Pt", "Pt", "Pt", "Pt", "Pt", "Pt", "Pt", "Pt", "Pt", "Pt", "Pt", "Pt", "Pt", "Pt", "Pt", "Pt", "Pt", "Pt", "Pt", "Pt", "Pt", "Pt", "Pt", "Pt", "Pt", "Pt", "Pt", "Pt", "Pt", "Pt", "Pt", "Pt", "Pt", "Pt", "Pt"], "cell": [[8.357578, 0.0, 0.0], [0.0, 8.357578, 0.0], [0.0, -0.835758, 21.700238]], "positions": [[0.695539, 5.007851, 16.361095], [2.080568, 0.799324, 17.537548], [0.666043, 3.088551, 18.120672], [2.074572, 5.398978, 18.699994], [0.685588, -0.690834, 19.337074], [2.08665, 1.643453, 20.121367], [0.671985, 3.977838, 20.745417], [2.073667, 6.36286, 21.337859], [0.717137, 1.093591, 0.408448], [2.085564, 3.432657, 0.977684], [0.679042, 5.865504, 1.601075], [2.083616, 8.178909, 2.409837], [0.685909, 2.069768, 3.06461], [2.073676, 4.410862, 3.558647], [0.668111, 6.643683, 4.238769], [2.076721, 2.5301, 5.375148], [2.084176, 7.28771, 15.713271], [0.687778, 1.270896, 15.22086], [2.082287, 3.526932, 14.553623], [0.689848, 5.838572, 13.759209], [2.081411, -0.161736, 13.133427], [0.689252, 2.172096, 12.575915], [2.081309, 4.45515, 11.829873], [0.688602, 6.769518, 11.1595], [2.082133, 0.7686, 10.580415], [0.688897, 3.074112, 9.9055], [2.081343, 5.363339, 9.167113], [0.691855, 7.706014, 8.609522], [2.082491, 1.695664, 7.969083], [0.687294, 4.010758, 7.190245], [2.084617, 6.269169, 6.532082], [0.689469, 0.238794, 6.002715], [3.474037, 4.995248, 16.370568], [4.867506, 0.799324, 17.537548], [3.474037, 3.091338, 18.161462], [4.873501, 5.398978, 18.699994], [3.474037, -0.669628, 19.36722], [4.861423, 1.643453, 20.121367], [3.474037, 4.04022, 20.754895], [4.874406, 6.36286, 21.337859], [3.474037, 1.099614, 0.378969], [4.86251, 3.432657, 0.977684], [3.474037, 5.846894, 1.607186], [4.864458, 8.178909, 2.409837], [3.474037, 2.133731, 3.02217], [4.874397, 4.410862, 3.558647], [3.474037, 6.698166, 4.204858], [4.871353, 2.5301, 5.375148], [4.863898, 7.28771, 15.713271], [3.474037, 1.265771, 15.221425], [4.865787, 3.526932, 14.553623], [3.474037, 5.83634, 13.762087], [4.866663, -0.161736, 13.133427], [3.474037, 2.170164, 12.576036], [4.866765, 4.45515, 11.829873], [3.474037, 6.767881, 11.155646], [4.865941, 0.7686, 10.580415], [3.474037, 3.076714, 9.904155], [4.86673, 5.363339, 9.167113], [3.474037, 7.699352, 8.601729], [4.865583, 1.695664, 7.969083], [3.474037, 4.006772, 7.180897], [4.863457, 6.269169, 6.532082], [3.474037, 0.243783, 6.007529], [6.252535, 5.007851, 16.361095], [7.652826, 0.778627, 17.528574], [6.282031, 3.088551, 18.120672], [7.652826, 5.4028, 18.682493], [6.262486, -0.690834, 19.337074], [7.652826, 1.589586, 20.116599], [6.276089, 3.977838, 20.745417], [7.652826, 6.360649, 21.325674], [6.230937, 1.093591, 0.408448], [7.652826, 3.415139, 0.974513], [6.269032, 5.865504, 1.601075], [7.652826, 8.168104, 2.419442], [6.262165, 2.069768, 3.06461], [7.652826, 4.394667, 3.537057], [6.279962, 6.643683, 4.238769], [7.652826, 2.547801, 5.376717], [7.652826, 7.282994, 15.702229], [6.260296, 1.270896, 15.22086], [7.652826, 3.530316, 14.554063], [6.258225, 5.838572, 13.759209], [7.652826, -0.158304, 13.131909], [6.258822, 2.172096, 12.575915], [7.652826, 4.455027, 11.830737], [6.259472, 6.769518, 11.1595], [7.652826, 0.771226, 10.58397], [6.259176, 3.074112, 9.9055], [7.652826, 5.364559, 9.178413], [6.256219, 7.706014, 8.609522], [7.652826, 1.694322, 7.968659], [6.260779, 4.010758, 7.190245], [7.652826, 6.288188, 6.574657], [6.258605, 0.238794, 6.002715]]}}, {"cell": "Σ9(221) tilt boundary with one Hf", "site": "in place of one Pt, 0.1 Å from site 2, with like sites only 2.79 Å apart, 11 neighbours at 2.74–2.84 Å and the next at 3.38", "energy_from_the_grain_eV": -0.042, "k_mesh": [4, 4, 2], "energy_eV": -1206726.798754747, "stress_GPa": [[2.7312, -0.0, -0.0], [-0.0, 1.639, -0.0377], [-0.0, -0.0377, -1.6091]], "total_site_moment_bohr_magnetons": 0.0, "start_made_by": "relaxation in the learned potential PET-OMat", "start_angstrom": {"symbols": ["Pt", "Pt", "Pt", "Pt", "Pt", "Pt", "Pt", "Pt", "Pt", "Pt", "Pt", "Pt", "Pt", "Pt", "Pt", "Pt", "Pt", "Pt", "Pt", "Pt", "Pt", "Pt", "Pt", "Pt", "Pt", "Pt", "Pt", "Pt", "Pt", "Pt", "Pt", "Pt", "Pt", "Pt", "Pt", "Pt", "Pt", "Pt", "Pt", "Pt", "Pt", "Pt", "Pt", "Pt", "Hf", "Pt", "Pt", "Pt", "Pt", "Pt", "Pt", "Pt", "Pt", "Pt", "Pt", "Pt", "Pt", "Pt", "Pt", "Pt", "Pt", "Pt", "Pt", "Pt", "Pt", "Pt", "Pt", "Pt", "Pt", "Pt", "Pt", "Pt", "Pt", "Pt", "Pt", "Pt", "Pt", "Pt", "Pt", "Pt", "Pt", "Pt", "Pt", "Pt", "Pt", "Pt", "Pt", "Pt", "Pt", "Pt", "Pt", "Pt", "Pt", "Pt", "Pt", "Pt"], "cell": [[8.357578, 0.0, 0.0], [0.0, 8.357578, 0.0], [0.0, -0.835758, 21.700238]], "positions": [[0.693855, 4.962873, 16.351301], [2.081244, 0.788463, 17.538311], [0.684341, 3.08295, 18.159839], [2.080928, 5.404442, 18.672166], [0.693885, -0.680086, 19.343362], [2.081536, 1.635905, 20.144461], [0.676282, 4.022089, 20.725506], [2.080422, 6.346416, 21.321515], [0.689369, 1.085587, 0.397796], [2.095784, 3.39912, 1.032732], [0.674661, 5.776574, 1.582767], [2.07534, 8.140593, 2.363902], [0.721796, 2.058771, 3.084778], [2.089915, 4.426155, 3.577085], [0.664933, 6.762048, 4.183646], [2.073706, 2.533937, 5.395685], [2.08172, 7.270543, 15.718777], [0.688348, 1.25234, 15.224309], [2.082078, 3.51124, 14.548262], [0.688984, 5.83242, 13.764106], [2.080588, -0.166105, 13.137346], [0.689122, 2.169512, 12.573311], [2.081241, 4.459617, 11.830547], [0.690486, 6.777298, 11.162368], [2.083206, 0.775604, 10.587806], [0.687537, 3.090767, 9.906239], [2.083477, 5.382571, 9.164438], [0.690958, 7.717191, 8.60618], [2.085683, 1.708619, 7.978875], [0.677083, 4.051284, 7.209643], [2.081077, 6.287543, 6.505196], [0.685055, 0.263024, 6.023487], [3.474037, 4.965749, 16.362397], [4.86683, 0.788463, 17.538311], [3.474037, 3.081216, 18.176961], [4.867146, 5.404442, 18.672166], [3.474037, -0.689242, 19.32154], [4.866537, 1.635905, 20.144461], [3.474037, 4.003913, 20.769893], [4.867652, 6.346416, 21.321515], [3.474037, 1.086697, 0.409864], [4.852289, 3.39912, 1.032732], [3.474037, 5.82597, 1.596979], [4.872734, 8.140593, 2.363902], [3.474037, 2.02424, 3.078137], [4.858158, 4.426155, 3.577085], [3.474037, 6.729183, 4.18846], [4.874367, 2.533937, 5.395685], [4.866353, 7.270543, 15.718777], [3.474037, 1.250849, 15.220876], [4.865996, 3.51124, 14.548262], [3.474037, 5.830567, 13.765593], [4.867486, -0.166105, 13.137346], [3.474037, 2.170846, 12.574854], [4.866832, 4.459617, 11.830547], [3.474037, 6.770799, 11.161143], [4.864867, 0.775604, 10.587806], [3.474037, 3.089745, 9.903121], [4.864597, 5.382571, 9.164438], [3.474037, 7.710615, 8.600937], [4.862391, 1.708619, 7.978875], [3.474037, 4.029101, 7.181087], [4.866997, 6.287543, 6.505196], [3.474037, 0.263918, 5.989996], [6.254219, 4.962873, 16.351301], [7.652826, 0.782985, 17.539624], [6.263733, 3.08295, 18.159839], [7.652826, 5.440374, 18.633711], [6.254189, -0.680086, 19.343362], [7.652826, 1.63411, 20.12569], [6.271791, 4.022089, 20.725506], [7.652826, 6.341309, 21.314326], [6.258704, 1.085587, 0.397796], [7.652826, 3.387078, 0.984637], [6.273412, 5.776574, 1.582767], [7.652826, 8.158393, 2.35889], [6.226278, 2.058771, 3.084778], [7.652826, 4.406438, 3.55312], [6.283141, 6.762048, 4.183646], [7.652826, 2.571367, 5.389887], [7.652826, 7.266388, 15.721741], [6.259725, 1.25234, 15.224309], [7.652826, 3.510145, 14.546953], [6.25909, 5.83242, 13.764106], [7.652826, -0.163873, 13.142652], [6.258952, 2.169512, 12.573311], [7.652826, 4.459031, 11.838329], [6.257587, 6.777298, 11.162368], [7.652826, 0.776742, 10.587794], [6.260537, 3.090767, 9.906239], [7.652826, 5.398989, 9.192554], [6.257115, 7.717191, 8.60618], [7.652826, 1.716706, 7.975915], [6.270991, 4.051284, 7.209643], [7.652826, 6.29647, 6.518582], [6.263019, 0.263024, 6.023487]]}, "relaxed_by_dft_angstrom": {"symbols": ["Pt", "Pt", "Pt", "Pt", "Pt", "Pt", "Pt", "Pt", "Pt", "Pt", "Pt", "Pt", "Pt", "Pt", "Pt", "Pt", "Pt", "Pt", "Pt", "Pt", "Pt", "Pt", "Pt", "Pt", "Pt", "Pt", "Pt", "Pt", "Pt", "Pt", "Pt", "Pt", "Pt", "Pt", "Pt", "Pt", "Pt", "Pt", "Pt", "Pt", "Pt", "Pt", "Pt", "Pt", "Hf", "Pt", "Pt", "Pt", "Pt", "Pt", "Pt", "Pt", "Pt", "Pt", "Pt", "Pt", "Pt", "Pt", "Pt", "Pt", "Pt", "Pt", "Pt", "Pt", "Pt", "Pt", "Pt", "Pt", "Pt", "Pt", "Pt", "Pt", "Pt", "Pt", "Pt", "Pt", "Pt", "Pt", "Pt", "Pt", "Pt", "Pt", "Pt", "Pt", "Pt", "Pt", "Pt", "Pt", "Pt", "Pt", "Pt", "Pt", "Pt", "Pt", "Pt", "Pt"], "cell": [[8.357578, 0.0, 0.0], [0.0, 8.357578, 0.0], [0.0, -0.835758, 21.700238]], "positions": [[0.695026, 4.972964, 16.358097], [2.082538, 0.79923, 17.535506], [0.684325, 3.084523, 18.158063], [2.081909, 5.406609, 18.682888], [0.692459, -0.678718, 19.333426], [2.080937, 1.633593, 20.145603], [0.680173, 4.01588, 20.727339], [2.079424, 6.35363, 21.322261], [0.685982, 1.083441, 0.390509], [2.094788, 3.406522, 1.035022], [0.676959, 5.784239, 1.581704], [2.067219, 8.137975, 2.367299], [0.715349, 2.060777, 3.068071], [2.093472, 4.422245, 3.577745], [0.664696, 6.750401, 4.188313], [2.063749, 2.51922, 5.391488], [2.082676, 7.272874, 15.720641], [0.688731, 1.251364, 15.218413], [2.081645, 3.511951, 14.551258], [0.689454, 5.831366, 13.767123], [2.081499, -0.167837, 13.135665], [0.689451, 2.170885, 12.572625], [2.081393, 4.4615, 11.832272], [0.69078, 6.778791, 11.1634], [2.082831, 0.776477, 10.585275], [0.688337, 3.095016, 9.908232], [2.083743, 5.382842, 9.161788], [0.691029, 7.716486, 8.607735], [2.085977, 1.711279, 7.981646], [0.677734, 4.051123, 7.199536], [2.084891, 6.282798, 6.506527], [0.685714, 0.254134, 6.028726], [3.474037, 4.968636, 16.368477], [4.865536, 0.79923, 17.535506], [3.474037, 3.084751, 18.183229], [4.866165, 5.406609, 18.682888], [3.474037, -0.683925, 19.327987], [4.867136, 1.633593, 20.145603], [3.474037, 4.004448, 20.779687], [4.86865, 6.35363, 21.322261], [3.474037, 1.093072, 0.420358], [4.853286, 3.406522, 1.035022], [3.474037, 5.840584, 1.60141], [4.880855, 8.137975, 2.367299], [3.474037, 2.014194, 3.090902], [4.854601, 4.422245, 3.577745], [3.474037, 6.715461, 4.191513], [4.884325, 2.51922, 5.391488], [4.865397, 7.272874, 15.720641], [3.474037, 1.251509, 15.216889], [4.866429, 3.511951, 14.551258], [3.474037, 5.829138, 13.769616], [4.866575, -0.167837, 13.135665], [3.474037, 2.169942, 12.574589], [4.86668, 4.4615, 11.832272], [3.474037, 6.770242, 11.159251], [4.865243, 0.776477, 10.585275], [3.474037, 3.094343, 9.906385], [4.864331, 5.382842, 9.161788], [3.474037, 7.711492, 8.596997], [4.862096, 1.711279, 7.981646], [3.474037, 4.022107, 7.176082], [4.863182, 6.282798, 6.506527], [3.474037, 0.261791, 5.985367], [6.253047, 4.972964, 16.358097], [7.652826, 0.789286, 17.531465], [6.263749, 3.084523, 18.158063], [7.652826, 5.436125, 18.641798], [6.255615, -0.678718, 19.333426], [7.652826, 1.627777, 20.120801], [6.267901, 4.01588, 20.727339], [7.652826, 6.340445, 21.306342], [6.262092, 1.083441, 0.390509], [7.652826, 3.392843, 0.981832], [6.271115, 5.784239, 1.581704], [7.652826, 8.151963, 2.35424], [6.232725, 2.060777, 3.068071], [7.652826, 4.407087, 3.551226], [6.283378, 6.750401, 4.188313], [7.652826, 2.554497, 5.383908], [7.652826, 7.267822, 15.719607], [6.259343, 1.251364, 15.218413], [7.652826, 3.511375, 14.551503], [6.25862, 5.831366, 13.767123], [7.652826, -0.163027, 13.140816], [6.258623, 2.170885, 12.572625], [7.652826, 4.461165, 11.839509], [6.257293, 6.778791, 11.1634], [7.652826, 0.780068, 10.585992], [6.259737, 3.095016, 9.908232], [7.652826, 5.396481, 9.19175], [6.257045, 7.716486, 8.607735], [7.652826, 1.721209, 7.977755], [6.27034, 4.051123, 7.199536], [7.652826, 6.295363, 6.522055], [6.26236, 0.254134, 6.028726]]}}, {"cell": "clean Σ5(100) twist boundary", "k_mesh": [4, 4, 2], "energy_eV": -1253672.4821451278, "stress_GPa": [[2.4129, -0.0, 0.0], [-0.0, 2.4129, -0.0], [0.0, -0.0, -0.9947]], "total_site_moment_bohr_magnetons": 0.0, "start_made_by": "relaxation in the learned potential PET-OMat", "start_angstrom": {"symbols": ["Pt", "Pt", "Pt", "Pt", "Pt", "Pt", "Pt", "Pt", "Pt", "Pt", "Pt", "Pt", "Pt", "Pt", "Pt", "Pt", "Pt", "Pt", "Pt", "Pt", "Pt", "Pt", "Pt", "Pt", "Pt", "Pt", "Pt", "Pt", "Pt", "Pt", "Pt", "Pt", "Pt", "Pt", "Pt", "Pt", "Pt", "Pt", "Pt", "Pt", "Pt", "Pt", "Pt", "Pt", "Pt", "Pt", "Pt", "Pt", "Pt", "Pt", "Pt", "Pt", "Pt", "Pt", "Pt", "Pt", "Pt", "Pt", "Pt", "Pt", "Pt", "Pt", "Pt", "Pt", "Pt", "Pt", "Pt", "Pt", "Pt", "Pt", "Pt", "Pt", "Pt", "Pt", "Pt", "Pt", "Pt", "Pt", "Pt", "Pt", "Pt", "Pt", "Pt", "Pt", "Pt", "Pt", "Pt", "Pt", "Pt", "Pt", "Pt", "Pt", "Pt", "Pt", "Pt", "Pt", "Pt", "Pt", "Pt", "Pt"], "cell": [[8.357578, -2.785859, 0.0], [2.785859, 8.357578, 0.0], [0.0, 0.0, 20.254744]], "positions": [[8.416863, 2.806473, 16.38125], [2.733292, 2.79215, 16.38125], [2.79638, 5.529245, 16.38125], [5.575078, 2.799312, 16.063227], [8.353775, 0.069378, 16.38125], [9.761777, 4.234107, 18.28281], [4.224013, 4.184331, 18.28281], [6.926142, 1.414292, 18.28281], [1.388378, 1.364517, 18.28281], [1.396289, 4.192241, 18.35527], [8.360937, -2.772407, 0.010568], [8.36079, -0.001973, 0.010568], [8.345511, 2.799459, 0.010568], [2.804644, 2.799164, 0.010568], [2.789365, 5.600597, 0.010568], [1.388378, 1.364517, 1.993071], [9.753866, 1.406382, 1.92061], [9.761777, 4.234107, 1.993071], [4.224013, 4.184331, 1.993071], [6.926142, 1.414292, 1.993071], [2.733292, 2.79215, 3.894631], [2.79638, 5.529245, 3.894631], [8.360937, -2.772407, 4.212654], [8.353775, 0.069378, 3.894631], [8.416863, 2.806473, 3.894631], [3.107089, 6.461373, 14.022003], [8.043066, -0.862749, 14.022003], [7.484735, 3.117183, 14.022003], [9.753866, 1.406382, 14.340026], [3.66542, 2.481441, 14.022003], [7.842003, 1.109005, 12.120443], [1.693665, 2.280378, 12.120443], [9.45649, 3.318245, 12.120443], [3.308152, 4.489618, 12.120443], [8.360937, -2.772407, 12.047982], [9.753866, 1.406382, 10.13794], [3.612547, 2.529863, 10.13794], [3.058666, 6.4085, 10.13794], [8.091489, -0.809877, 10.13794], [7.537608, 3.06876, 10.13794], [3.308152, 4.489618, 8.155438], [5.575078, 2.799312, 8.227898], [7.842003, 1.109005, 8.155438], [1.693665, 2.280378, 8.155438], [9.45649, 3.318245, 8.155438], [8.043066, -0.862749, 6.253878], [7.484735, 3.117183, 6.253878], [9.753866, 1.406382, 5.935855], [3.66542, 2.481441, 6.253878], [3.107089, 6.461373, 6.253878], [2.845144, 0.020614, 16.38125], [8.305011, 5.578009, 16.38125], [5.582239, -0.042474, 16.38125], [8.360937, -2.772407, 16.063227], [5.567916, 5.641097, 16.38125], [4.190058, 1.448247, 18.28281], [7.009873, -1.387388, 18.28281], [4.140283, 6.986011, 18.28281], [6.960097, 4.150376, 18.28281], [4.182148, -1.379477, 18.35527], [5.575078, 2.799312, 0.010568], [5.57493, 5.569745, 0.010568], [2.773793, 0.0136, 0.010568], [8.376362, 5.585024, 0.010568], [5.575225, 0.028878, 0.010568], [6.960097, 4.150376, 1.993071], [4.182148, -1.379477, 1.92061], [4.190058, 1.448247, 1.993071], [7.009873, -1.387388, 1.993071], [4.140283, 6.986011, 1.993071], [8.305011, 5.578009, 3.894631], [5.582239, -0.042474, 3.894631], [5.575078, 2.799312, 4.212654], [5.567916, 5.641097, 3.894631], [2.845144, 0.020614, 3.894631], [5.892948, 0.889654, 14.022003], [5.257207, 4.708969, 14.022003], [1.913017, 0.331323, 14.022003], [4.182148, -1.379477, 14.340026], [9.237138, 5.2673, 14.022003], [5.056144, 6.680724, 12.120443], [7.265384, 5.066238, 12.120443], [3.884771, 0.532386, 12.120443], [6.094011, -1.0821, 12.120443], [5.575078, 2.799312, 12.047982], [4.182148, -1.379477, 10.13794], [9.184266, 5.315723, 10.13794], [5.844526, 0.836781, 10.13794], [5.305629, 4.761842, 10.13794], [1.965889, 0.282901, 10.13794], [6.094011, -1.0821, 8.155438], [8.360937, -2.772407, 8.227898], [5.056144, 6.680724, 8.155438], [7.265384, 5.066238, 8.155438], [3.884771, 0.532386, 8.155438], [5.257207, 4.708969, 6.253878], [1.913017, 0.331323, 6.253878], [4.182148, -1.379477, 5.935855], [9.237138, 5.2673, 6.253878], [5.892948, 0.889654, 6.253878]]}, "relaxed_by_dft_angstrom": {"symbols": ["Pt", "Pt", "Pt", "Pt", "Pt", "Pt", "Pt", "Pt", "Pt", "Pt", "Pt", "Pt", "Pt", "Pt", "Pt", "Pt", "Pt", "Pt", "Pt", "Pt", "Pt", "Pt", "Pt", "Pt", "Pt", "Pt", "Pt", "Pt", "Pt", "Pt", "Pt", "Pt", "Pt", "Pt", "Pt", "Pt", "Pt", "Pt", "Pt", "Pt", "Pt", "Pt", "Pt", "Pt", "Pt", "Pt", "Pt", "Pt", "Pt", "Pt", "Pt", "Pt", "Pt", "Pt", "Pt", "Pt", "Pt", "Pt", "Pt", "Pt", "Pt", "Pt", "Pt", "Pt", "Pt", "Pt", "Pt", "Pt", "Pt", "Pt", "Pt", "Pt", "Pt", "Pt", "Pt", "Pt", "Pt", "Pt", "Pt", "Pt", "Pt", "Pt", "Pt", "Pt", "Pt", "Pt", "Pt", "Pt", "Pt", "Pt", "Pt", "Pt", "Pt", "Pt", "Pt", "Pt", "Pt", "Pt", "Pt", "Pt"], "cell": [[8.357578, -2.785859, 0.0], [2.785859, 8.357578, 0.0], [0.0, 0.0, 20.254744]], "positions": [[8.420555, 2.809846, 16.383291], [2.7296, 2.788777, 16.383291], [2.799753, 5.525553, 16.383291], [5.575078, 2.799312, 16.02925], [8.350402, 0.07307, 16.383291], [9.752574, 4.247241, 18.284519], [4.237148, 4.193533, 18.284519], [6.913007, 1.40509, 18.284519], [1.397581, 1.351382, 18.284519], [1.396289, 4.192241, 18.360767], [8.360937, -2.772407, 0.010568], [8.372102, -0.00792, 0.010568], [8.339564, 2.788147, 0.010568], [2.810591, 2.810477, 0.010568], [2.778053, 5.606543, 0.010568], [1.397581, 1.351382, 1.991362], [9.753867, 1.406382, 1.915114], [9.752574, 4.247241, 1.991362], [4.237148, 4.193533, 1.991362], [6.913007, 1.40509, 1.991362], [2.7296, 2.788777, 3.892589], [2.799753, 5.525553, 3.892589], [8.360937, -2.772407, 4.246631], [8.350402, 0.07307, 3.892589], [8.420555, 2.809846, 3.892589], [3.112002, 6.462302, 14.019961], [8.038153, -0.863679, 14.019961], [7.483805, 3.122096, 14.019961], [9.753867, 1.406382, 14.374003], [3.66635, 2.476527, 14.019961], [7.84699, 1.093762, 12.118734], [1.708908, 2.285364, 12.118734], [9.441247, 3.313259, 12.118734], [3.303165, 4.504861, 12.118734], [8.360937, -2.772407, 12.042486], [9.753867, 1.406382, 10.13794], [3.614577, 2.542481, 10.13794], [3.046048, 6.41053, 10.13794], [8.104107, -0.811906, 10.13794], [7.535578, 3.056142, 10.13794], [3.303165, 4.504861, 8.157147], [5.575078, 2.799312, 8.233395], [7.84699, 1.093762, 8.157147], [1.708908, 2.285364, 8.157147], [9.441247, 3.313259, 8.157147], [8.038153, -0.863679, 6.255919], [7.483805, 3.122096, 6.255919], [9.753867, 1.406382, 5.901878], [3.66635, 2.476527, 6.255919], [3.112002, 6.462302, 6.255919], [2.848836, 0.023987, 16.383291], [8.301319, 5.574636, 16.383291], [5.585612, -0.046166, 16.383291], [8.360937, -2.772407, 16.02925], [5.564543, 5.644789, 16.383291], [4.180856, 1.461382, 18.284519], [7.023007, -1.378185, 18.284519], [4.127148, 6.976808, 18.284519], [6.969299, 4.137241, 18.284519], [4.182148, -1.379477, 18.360767], [5.575078, 2.799312, 0.010568], [5.586243, 5.563799, 0.010568], [2.767846, 0.002287, 0.010568], [8.382309, 5.596336, 0.010568], [5.563913, 0.034825, 0.010568], [6.969299, 4.137241, 1.991362], [4.182148, -1.379477, 1.915114], [4.180856, 1.461382, 1.991362], [7.023007, -1.378185, 1.991362], [4.127148, 6.976808, 1.991362], [8.301319, 5.574636, 3.892589], [5.585612, -0.046166, 3.892589], [5.575078, 2.799312, 4.246631], [5.564543, 5.644789, 3.892589], [2.848836, 0.023987, 3.892589], [5.897862, 0.890584, 14.019961], [5.252293, 4.70804, 14.019961], [1.912087, 0.336237, 14.019961], [4.182148, -1.379477, 14.374003], [9.238068, 5.262387, 14.019961], [5.06113, 6.665481, 12.118734], [7.280627, 5.071224, 12.118734], [3.869528, 0.5274, 12.118734], [6.089025, -1.066858, 12.118734], [5.575078, 2.799312, 12.042486], [4.182148, -1.379477, 10.13794], [9.186296, 5.328341, 10.13794], [5.831908, 0.838811, 10.13794], [5.318247, 4.759812, 10.13794], [1.963859, 0.270283, 10.13794], [6.089025, -1.066858, 8.157147], [8.360937, -2.772407, 8.233395], [5.06113, 6.665481, 8.157147], [7.280627, 5.071224, 8.157147], [3.869528, 0.5274, 8.157147], [5.252293, 4.70804, 6.255919], [1.912087, 0.336237, 6.255919], [4.182148, -1.379477, 5.901878], [9.238068, 5.262387, 6.255919], [5.897862, 0.890584, 6.255919]]}}, {"cell": "Σ5(100) twist boundary with one Hf", "site": "in place of one Pt, 0.1 Å from site 3, with like sites only 2.73 Å apart, 12 neighbours at 2.72–2.91 Å and the next at 3.88", "energy_from_the_grain_eV": -0.134, "k_mesh": [4, 4, 2], "energy_eV": -1256873.5471931798, "stress_GPa": [[1.8282, -0.0463, -0.2102], [-0.0463, 1.8148, -0.0479], [-0.2102, -0.0479, -1.4393]], "total_site_moment_bohr_magnetons": 0.0, "start_made_by": "relaxation in the learned potential PET-OMat", "start_angstrom": {"symbols": ["Pt", "Pt", "Pt", "Pt", "Pt", "Pt", "Pt", "Pt", "Pt", "Pt", "Pt", "Pt", "Pt", "Pt", "Pt", "Pt", "Pt", "Pt", "Pt", "Pt", "Pt", "Pt", "Pt", "Pt", "Pt", "Pt", "Pt", "Pt", "Pt", "Pt", "Pt", "Pt", "Pt", "Pt", "Pt", "Pt", "Pt", "Pt", "Pt", "Pt", "Pt", "Pt", "Pt", "Pt", "Pt", "Pt", "Pt", "Pt", "Pt", "Pt", "Pt", "Pt", "Pt", "Pt", "Pt", "Pt", "Pt", "Pt", "Pt", "Pt", "Pt", "Pt", "Pt", "Pt", "Pt", "Pt", "Pt", "Pt", "Hf", "Pt", "Pt", "Pt", "Pt", "Pt", "Pt", "Pt", "Pt", "Pt", "Pt", "Pt", "Pt", "Pt", "Pt", "Pt", "Pt", "Pt", "Pt", "Pt", "Pt", "Pt", "Pt", "Pt", "Pt", "Pt", "Pt", "Pt", "Pt", "Pt", "Pt", "Pt"], "cell": [[8.357578, -2.785859, 0.0], [2.785859, 8.357578, 0.0], [0.0, 0.0, 20.254744]], "positions": [[8.399577, 2.805686, 16.391584], [2.691606, 2.800741, 16.36085], [2.780457, 5.542306, 16.369209], [5.5525, 2.791391, 16.021298], [8.32182, 0.077442, 16.392184], [9.723949, 4.249882, 18.296386], [4.207228, 4.193533, 18.273632], [6.888149, 1.390775, 18.301062], [1.362243, 1.353258, 18.293137], [1.390688, 4.210649, 18.348313], [8.305921, -2.770863, 0.028372], [8.33151, -0.028105, 0.025505], [8.308061, 2.786206, 0.014734], [2.772183, 2.802157, 0.009198], [2.741407, 5.606661, 0.010548], [1.326638, 1.339754, 1.99596], [9.727901, 1.373346, 1.916742], [9.688255, 4.254646, 1.999129], [4.196332, 4.195908, 1.991687], [6.904504, 1.390817, 1.984947], [2.699762, 2.78733, 3.904489], [2.752162, 5.527962, 3.899704], [8.325527, -2.749785, 4.213356], [8.315376, 0.086039, 3.90631], [8.390885, 2.792487, 3.882999], [3.145049, 6.472287, 14.020071], [8.062985, -0.863603, 14.024316], [7.502404, 3.128597, 14.019898], [9.759063, 1.414552, 14.374185], [3.688649, 2.476991, 14.020281], [7.875965, 1.095284, 12.122621], [1.739685, 2.287028, 12.123095], [9.472525, 3.314996, 12.128347], [3.332767, 4.507277, 12.12316], [8.387368, -2.770069, 12.048051], [9.793115, 1.407527, 10.148893], [3.655729, 2.540851, 10.147238], [3.082841, 6.414627, 10.149606], [8.139914, -0.810562, 10.14501], [7.575205, 3.060079, 10.144429], [3.354247, 4.501229, 8.179392], [5.617381, 2.802619, 8.2382], [7.896577, 1.100454, 8.171647], [1.757275, 2.284168, 8.169708], [9.488287, 3.321564, 8.168282], [8.096389, -0.856463, 6.271916], [7.5286, 3.136228, 6.265407], [9.815271, 1.435053, 5.960657], [3.705665, 2.481085, 6.251223], [3.154837, 6.460498, 6.263798], [2.827562, 0.022832, 16.392334], [8.286016, 5.570505, 16.385538], [5.558796, -0.04214, 16.387698], [8.355187, -2.770295, 16.039196], [5.550343, 5.643347, 16.367367], [4.140421, 1.477682, 18.268489], [6.991039, -1.383288, 18.289904], [4.115525, 6.9634, 18.275566], [6.923278, 4.119246, 18.267173], [4.162771, -1.3771, 18.36522], [5.545802, 2.797934, 0.01065], [5.554189, 5.571253, 0.009137], [2.733275, 0.00875, 0.013774], [8.343116, 5.60495, 0.021857], [5.548224, 0.024704, 0.031794], [6.924202, 4.176689, 1.991768], [4.146788, -1.351645, 1.924436], [4.16979, 1.47836, 1.988078], [6.945705, -1.391223, 2.051953], [4.061491, 6.970638, 1.985755], [8.241571, 5.567126, 3.926476], [5.498272, 0.000901, 3.903263], [5.574655, 2.819169, 4.241399], [5.50167, 5.670581, 3.89642], [2.784204, 0.035088, 3.876606], [5.925013, 0.88761, 14.026755], [5.279167, 4.706022, 14.009272], [1.936761, 0.34412, 14.018421], [4.197024, -1.378599, 14.371126], [9.259186, 5.26706, 14.029439], [5.094014, 6.671441, 12.119244], [7.313865, 5.074097, 12.11778], [3.904601, 0.529768, 12.120483], [6.119577, -1.064582, 12.124104], [5.606221, 2.797956, 12.04486], [4.22151, -1.374398, 10.139767], [9.222187, 5.331681, 10.142992], [5.873029, 0.840634, 10.140628], [5.357051, 4.76298, 10.1446], [2.001645, 0.273749, 10.144268], [6.130177, -1.061472, 8.156964], [8.397764, -2.768791, 8.244114], [5.097927, 6.671525, 8.168115], [7.322291, 5.07758, 8.163285], [3.917988, 0.533183, 8.159337], [5.29718, 4.714504, 6.267795], [1.943265, 0.335043, 6.272772], [4.198847, -1.362062, 5.915946], [9.285538, 5.274752, 6.262125], [5.962331, 0.902936, 6.26775]]}, "relaxed_by_dft_angstrom": {"symbols": ["Pt", "Pt", "Pt", "Pt", "Pt", "Pt", "Pt", "Pt", "Pt", "Pt", "Pt", "Pt", "Pt", "Pt", "Pt", "Pt", "Pt", "Pt", "Pt", "Pt", "Pt", "Pt", "Pt", "Pt", "Pt", "Pt", "Pt", "Pt", "Pt", "Pt", "Pt", "Pt", "Pt", "Pt", "Pt", "Pt", "Pt", "Pt", "Pt", "Pt", "Pt", "Pt", "Pt", "Pt", "Pt", "Pt", "Pt", "Pt", "Pt", "Pt", "Pt", "Pt", "Pt", "Pt", "Pt", "Pt", "Pt", "Pt", "Pt", "Pt", "Pt", "Pt", "Pt", "Pt", "Pt", "Pt", "Pt", "Pt", "Hf", "Pt", "Pt", "Pt", "Pt", "Pt", "Pt", "Pt", "Pt", "Pt", "Pt", "Pt", "Pt", "Pt", "Pt", "Pt", "Pt", "Pt", "Pt", "Pt", "Pt", "Pt", "Pt", "Pt", "Pt", "Pt", "Pt", "Pt", "Pt", "Pt", "Pt", "Pt"], "cell": [[8.357578, -2.785859, 0.0], [2.785859, 8.357578, 0.0], [0.0, 0.0, 20.254744]], "positions": [[8.409116, 2.808539, 16.384552], [2.698466, 2.798376, 16.364619], [2.787173, 5.539642, 16.364406], [5.559801, 2.792501, 16.027391], [8.326563, 0.07941, 16.387803], [9.733235, 4.246831, 18.290792], [4.212484, 4.190042, 18.271011], [6.901749, 1.391011, 18.303156], [1.363267, 1.357059, 18.292357], [1.396525, 4.209458, 18.345009], [8.307977, -2.771, 0.028021], [8.33735, -0.027597, 0.027202], [8.319437, 2.783787, 0.014209], [2.780682, 2.799955, 0.010966], [2.750527, 5.604063, 0.007348], [1.32797, 1.340326, 2.002261], [9.744802, 1.372569, 1.920063], [9.70255, 4.238101, 2.000915], [4.205475, 4.193016, 1.992949], [6.919219, 1.390841, 1.986337], [2.714484, 2.785221, 3.906081], [2.768469, 5.525054, 3.8993], [8.332888, -2.756779, 4.22257], [8.326344, 0.079253, 3.903303], [8.400754, 2.781809, 3.883709], [3.136255, 6.474397, 14.018229], [8.059186, -0.86208, 14.023665], [7.492517, 3.126334, 14.021843], [9.751847, 1.416103, 14.364688], [3.682083, 2.479593, 14.019488], [7.869779, 1.096764, 12.122567], [1.732904, 2.286057, 12.123248], [9.466743, 3.31631, 12.128732], [3.330234, 4.506473, 12.122494], [8.382873, -2.771129, 12.048315], [9.789426, 1.409605, 10.151361], [3.650258, 2.536912, 10.14564], [3.078105, 6.416317, 10.14908], [8.133325, -0.809513, 10.146385], [7.567904, 3.061649, 10.142819], [3.34594, 4.501872, 8.183096], [5.610956, 2.801261, 8.235778], [7.892422, 1.108716, 8.173399], [1.745779, 2.28403, 8.171125], [9.482435, 3.328403, 8.167773], [8.092486, -0.842716, 6.273556], [7.524241, 3.141528, 6.260223], [9.812417, 1.437827, 5.964771], [3.697697, 2.483424, 6.257851], [3.13515, 6.463495, 6.262736], [2.829739, 0.022326, 16.391114], [8.290704, 5.575265, 16.385885], [5.563646, -0.038401, 16.392617], [8.358935, -2.766185, 16.039943], [5.556196, 5.642144, 16.368146], [4.152656, 1.47501, 18.272073], [6.99144, -1.387527, 18.286175], [4.118801, 6.965382, 18.272419], [6.929441, 4.12239, 18.265177], [4.164099, -1.373716, 18.365403], [5.555986, 2.798412, 0.013375], [5.556131, 5.569817, 0.007201], [2.735847, 0.012572, 0.013142], [8.343875, 5.595991, 0.020405], [5.559628, 0.022041, 0.035921], [6.931416, 4.174494, 1.994042], [4.144726, -1.351079, 1.921074], [4.178681, 1.480731, 1.992431], [6.940415, -1.404515, 2.060338], [4.076784, 6.966171, 1.986028], [8.25032, 5.563063, 3.923966], [5.499316, 0.000515, 3.900845], [5.588242, 2.817654, 4.243181], [5.514612, 5.662444, 3.900448], [2.795703, 0.028905, 3.87529], [5.91821, 0.885478, 14.028584], [5.273184, 4.7085, 14.010485], [1.931729, 0.344656, 14.021623], [4.191867, -1.376665, 14.370738], [9.249311, 5.269438, 14.026764], [5.089155, 6.674997, 12.119657], [7.302958, 5.072728, 12.115862], [3.901711, 0.530104, 12.122289], [6.11456, -1.067959, 12.123347], [5.60241, 2.796685, 12.04558], [4.214022, -1.372264, 10.137867], [9.214819, 5.331398, 10.142986], [5.868615, 0.839155, 10.139647], [5.348115, 4.76289, 10.14262], [1.995611, 0.275314, 10.144028], [6.126217, -1.059267, 8.157126], [8.392955, -2.767174, 8.243374], [5.088254, 6.67709, 8.162565], [7.308829, 5.079016, 8.164102], [3.910582, 0.532216, 8.154059], [5.283976, 4.714929, 6.269055], [1.927722, 0.34145, 6.260102], [4.182272, -1.359363, 5.920513], [9.268495, 5.290727, 6.267652], [5.9573, 0.905622, 6.262098]]}}, {"cell": "Σ5(100) twist boundary with one Hf", "site": "in place of one Pt, 0.0 Å from site 4, 12 neighbours at 2.75–2.77 Å and the next at 3.95", "energy_from_the_grain_eV": -0.079, "k_mesh": [4, 4, 2], "energy_eV": -1256873.4862186518, "stress_GPa": [[1.7875, -0.0, -0.0], [-0.0, 1.7875, 0.0], [-0.0, 0.0, -1.7225]], "total_site_moment_bohr_magnetons": 0.0, "start_made_by": "relaxation in the learned potential PET-OMat", "start_angstrom": {"symbols": ["Pt", "Pt", "Pt", "Pt", "Pt", "Pt", "Pt", "Pt", "Pt", "Pt", "Hf", "Pt", "Pt", "Pt", "Pt", "Pt", "Pt", "Pt", "Pt", "Pt", "Pt", "Pt", "Pt", "Pt", "Pt", "Pt", "Pt", "Pt", "Pt", "Pt", "Pt", "Pt", "Pt", "Pt", "Pt", "Pt", "Pt", "Pt", "Pt", "Pt", "Pt", "Pt", "Pt", "Pt", "Pt", "Pt", "Pt", "Pt", "Pt", "Pt", "Pt", "Pt", "Pt", "Pt", "Pt", "Pt", "Pt", "Pt", "Pt", "Pt", "Pt", "Pt", "Pt", "Pt", "Pt", "Pt", "Pt", "Pt", "Pt", "Pt", "Pt", "Pt", "Pt", "Pt", "Pt", "Pt", "Pt", "Pt", "Pt", "Pt", "Pt", "Pt", "Pt", "Pt", "Pt", "Pt", "Pt", "Pt", "Pt", "Pt", "Pt", "Pt", "Pt", "Pt", "Pt", "Pt", "Pt", "Pt", "Pt", "Pt"], "cell": [[8.357578, -2.785859, 0.0], [2.785859, 8.357578, 0.0], [0.0, 0.0, 20.254744]], "positions": [[8.387689, 2.77593, 16.367292], [2.7639, 2.82963, 16.367292], [2.795642, 5.543662, 16.390895], [5.575795, 2.80278, 16.016321], [8.355947, 0.061899, 16.390895], [9.749022, 4.260708, 18.286785], [4.232051, 4.201073, 18.288241], [6.919538, 1.404487, 18.288241], [1.402567, 1.344851, 18.286785], [1.397006, 4.19571, 18.363868], [8.361654, -2.768938, 0.01531], [8.401731, -0.014557, 0.01531], [8.335827, 2.82834, 0.01531], [2.815762, 2.77722, 0.01531], [2.749858, 5.620117, 0.01531], [1.402567, 1.344851, 1.99858], [9.754584, 1.409851, 1.921497], [9.749022, 4.260708, 1.99858], [4.232051, 4.201073, 1.997124], [6.919538, 1.404487, 1.997124], [2.7639, 2.82963, 3.918073], [2.795642, 5.543662, 3.89447], [8.361654, -2.768938, 4.233965], [8.355947, 0.061899, 3.89447], [8.387689, 2.77593, 3.918073], [3.108097, 6.466143, 14.022545], [8.043492, -0.860583, 14.022545], [7.482364, 3.141004, 14.005204], [9.754584, 1.409851, 14.378023], [3.669225, 2.464557, 14.005204], [7.85393, 1.098244, 12.116669], [1.708646, 2.284597, 12.121569], [9.442943, 3.320962, 12.121569], [3.29766, 4.507317, 12.116669], [8.361654, -2.768938, 12.046939], [9.754584, 1.409851, 10.142682], [3.612331, 2.542496, 10.142682], [3.04291, 6.415741, 10.142682], [8.10868, -0.810179, 10.142682], [7.539259, 3.063065, 10.142682], [3.29766, 4.507317, 8.168696], [5.575795, 2.80278, 8.249934], [7.85393, 1.098244, 8.168696], [1.708646, 2.284597, 8.163796], [9.442943, 3.320962, 8.163796], [8.043492, -0.860583, 6.26282], [7.482364, 3.141004, 6.28016], [9.754584, 1.409851, 5.907341], [3.669225, 2.464557, 6.28016], [3.108097, 6.466143, 6.26282], [2.834913, 0.022628, 16.390895], [8.316676, 5.582932, 16.390895], [5.548945, -0.009114, 16.367292], [8.361654, -2.768938, 16.0514], [5.602645, 5.614675, 16.367292], [4.177502, 1.459037, 18.288241], [7.033724, -1.370448, 18.286785], [4.117866, 6.976007, 18.286785], [6.974088, 4.146524, 18.288241], [4.182865, -1.376009, 18.363868], [5.575795, 2.80278, 0.01531], [5.550235, 5.562814, 0.01531], [2.758458, -0.023156, 0.01531], [8.393132, 5.628717, 0.01531], [5.601356, 0.042747, 0.01531], [6.974088, 4.146524, 1.997124], [4.182865, -1.376009, 1.921497], [4.177502, 1.459037, 1.997124], [7.033724, -1.370448, 1.99858], [4.117866, 6.976007, 1.99858], [8.316676, 5.582932, 3.89447], [5.548945, -0.009114, 3.918073], [5.575795, 2.80278, 4.269044], [5.602645, 5.614675, 3.918073], [2.834913, 0.022628, 3.89447], [5.914018, 0.896211, 14.005204], [5.237571, 4.709351, 14.005204], [1.912432, 0.335084, 14.022545], [4.182865, -1.376009, 14.378023], [9.239157, 5.270478, 14.022545], [5.057612, 6.669928, 12.121569], [7.280331, 5.080915, 12.116669], [3.871258, 0.524646, 12.116669], [6.093978, -1.064369, 12.121569], [5.575795, 2.80278, 12.035431], [4.182865, -1.376009, 10.142682], [9.188755, 5.335664, 10.142682], [5.836079, 0.839315, 10.142682], [5.31551, 4.766244, 10.142682], [1.962834, 0.269896, 10.142682], [6.093978, -1.064369, 8.163796], [8.361654, -2.768938, 8.238426], [5.057612, 6.669928, 8.163796], [7.280331, 5.080915, 8.168696], [3.871258, 0.524646, 8.168696], [5.237571, 4.709351, 6.28016], [1.912432, 0.335084, 6.26282], [4.182865, -1.376009, 5.907341], [9.239157, 5.270478, 6.26282], [5.914018, 0.896211, 6.28016]]}, "relaxed_by_dft_angstrom": {"symbols": ["Pt", "Pt", "Pt", "Pt", "Pt", "Pt", "Pt", "Pt", "Pt", "Pt", "Hf", "Pt", "Pt", "Pt", "Pt", "Pt", "Pt", "Pt", "Pt", "Pt", "Pt", "Pt", "Pt", "Pt", "Pt", "Pt", "Pt", "Pt", "Pt", "Pt", "Pt", "Pt", "Pt", "Pt", "Pt", "Pt", "Pt", "Pt", "Pt", "Pt", "Pt", "Pt", "Pt", "Pt", "Pt", "Pt", "Pt", "Pt", "Pt", "Pt", "Pt", "Pt", "Pt", "Pt", "Pt", "Pt", "Pt", "Pt", "Pt", "Pt", "Pt", "Pt", "Pt", "Pt", "Pt", "Pt", "Pt", "Pt", "Pt", "Pt", "Pt", "Pt", "Pt", "Pt", "Pt", "Pt", "Pt", "Pt", "Pt", "Pt", "Pt", "Pt", "Pt", "Pt", "Pt", "Pt", "Pt", "Pt", "Pt", "Pt", "Pt", "Pt", "Pt", "Pt", "Pt", "Pt", "Pt", "Pt", "Pt", "Pt"], "cell": [[8.357578, -2.785859, 0.0], [2.785859, 8.357578, 0.0], [0.0, 0.0, 20.254744]], "positions": [[8.381747, 2.776334, 16.371711], [2.769842, 2.829227, 16.371711], [2.791996, 5.545285, 16.392305], [5.575795, 2.80278, 16.019042], [8.359594, 0.060276, 16.392305], [9.751756, 4.258626, 18.28611], [4.228041, 4.199678, 18.290054], [6.923548, 1.405883, 18.290054], [1.399833, 1.346934, 18.28611], [1.397006, 4.19571, 18.36775], [8.361654, -2.768938, 0.01531], [8.405367, -0.015834, 0.01531], [8.327137, 2.826071, 0.01531], [2.824452, 2.779489, 0.01531], [2.746222, 5.621394, 0.01531], [1.399833, 1.346934, 1.999255], [9.754584, 1.409851, 1.917614], [9.751756, 4.258626, 1.999255], [4.228041, 4.199678, 1.99531], [6.923548, 1.405883, 1.99531], [2.769842, 2.829227, 3.913653], [2.791996, 5.545285, 3.893059], [8.361654, -2.768938, 4.247357], [8.359594, 0.060276, 3.893059], [8.381747, 2.776334, 3.913653], [3.103535, 6.462289, 14.02189], [8.048054, -0.856728, 14.02189], [7.484656, 3.141629, 14.007421], [9.754584, 1.409851, 14.376437], [3.666934, 2.463931, 14.007421], [7.854278, 1.100516, 12.117581], [1.707902, 2.28292, 12.120619], [9.443688, 3.322641, 12.120619], [3.297311, 4.505044, 12.117581], [8.361654, -2.768938, 12.046356], [9.754584, 1.409851, 10.142682], [3.613502, 2.541574, 10.142682], [3.044156, 6.415222, 10.142682], [8.107433, -0.809662, 10.142682], [7.538087, 3.063986, 10.142682], [3.297311, 4.505044, 8.167784], [5.575795, 2.80278, 8.24665], [7.854278, 1.100516, 8.167784], [1.707902, 2.28292, 8.164745], [9.443688, 3.322641, 8.164745], [8.048054, -0.856728, 6.263475], [7.484656, 3.141629, 6.277944], [9.754584, 1.409851, 5.908927], [3.666934, 2.463931, 6.277944], [3.103535, 6.462289, 6.263475], [2.83329, 0.018981, 16.392305], [8.318299, 5.586579, 16.392305], [5.549348, -0.003172, 16.371711], [8.361654, -2.768938, 16.038008], [5.602241, 5.608733, 16.371711], [4.178897, 1.455027, 18.290054], [7.031641, -1.373181, 18.28611], [4.119949, 6.978742, 18.28611], [6.972692, 4.150533, 18.290054], [4.182865, -1.376009, 18.36775], [5.575795, 2.80278, 0.01531], [5.552504, 5.554123, 0.01531], [2.757181, -0.026792, 0.01531], [8.394408, 5.632353, 0.01531], [5.599086, 0.051438, 0.01531], [6.972692, 4.150533, 1.99531], [4.182865, -1.376009, 1.917614], [4.178897, 1.455027, 1.99531], [7.031641, -1.373181, 1.999255], [4.119949, 6.978742, 1.999255], [8.318299, 5.586579, 3.893059], [5.549348, -0.003172, 3.913653], [5.575795, 2.80278, 4.266323], [5.602241, 5.608733, 3.913653], [2.83329, 0.018981, 3.893059], [5.914643, 0.893919, 14.007421], [5.236946, 4.711641, 14.007421], [1.916286, 0.330521, 14.02189], [4.182865, -1.376009, 14.376437], [9.235303, 5.27504, 14.02189], [5.055934, 6.670673, 12.120619], [7.278058, 5.081264, 12.117581], [3.873531, 0.524297, 12.117581], [6.095655, -1.065113, 12.120619], [5.575795, 2.80278, 12.038715], [4.182865, -1.376009, 10.142682], [9.188237, 5.334419, 10.142682], [5.837001, 0.840488, 10.142682], [5.314588, 4.765073, 10.142682], [1.963353, 0.271142, 10.142682], [6.095655, -1.065113, 8.164745], [8.361654, -2.768938, 8.239008], [5.055934, 6.670673, 8.164745], [7.278058, 5.081264, 8.167784], [3.873531, 0.524297, 8.167784], [5.236946, 4.711641, 6.277944], [1.916286, 0.330521, 6.263475], [4.182865, -1.376009, 5.908927], [9.235303, 5.27504, 6.263475], [5.914643, 0.893919, 6.277944]]}}, {"cell": "Σ5(100) twist boundary with one Hf", "site": "in place of one Pt, 0.1 Å from site 2, 12 neighbours at 2.85–2.88 Å and the next at 3.87", "energy_from_the_grain_eV": 0.119, "k_mesh": [4, 4, 2], "energy_eV": -1256873.2886993848, "stress_GPa": [[1.8959, -0.0, -0.0], [-0.0, 1.8959, -0.0], [-0.0, -0.0, -1.7285]], "total_site_moment_bohr_magnetons": 0.0, "start_made_by": "relaxation in the learned potential PET-OMat", "start_angstrom": {"symbols": ["Pt", "Pt", "Pt", "Pt", "Pt", "Pt", "Pt", "Pt", "Pt", "Pt", "Pt", "Pt", "Pt", "Pt", "Pt", "Pt", "Pt", "Pt", "Pt", "Pt", "Pt", "Pt", "Pt", "Pt", "Pt", "Pt", "Pt", "Pt", "Pt", "Pt", "Pt", "Pt", "Pt", "Pt", "Pt", "Pt", "Pt", "Pt", "Pt", "Pt", "Pt", "Pt", "Pt", "Pt", "Pt", "Pt", "Pt", "Pt", "Pt", "Pt", "Pt", "Pt", "Pt", "Pt", "Pt", "Pt", "Pt", "Pt", "Pt", "Pt", "Pt", "Pt", "Pt", "Pt", "Pt", "Pt", "Pt", "Pt", "Pt", "Pt", "Pt", "Pt", "Hf", "Pt", "Pt", "Pt", "Pt", "Pt", "Pt", "Pt", "Pt", "Pt", "Pt", "Pt", "Pt", "Pt", "Pt", "Pt", "Pt", "Pt", "Pt", "Pt", "Pt", "Pt", "Pt", "Pt", "Pt", "Pt", "Pt", "Pt"], "cell": [[8.357578, -2.785859, 0.0], [2.785859, 8.357578, 0.0], [0.0, 0.0, 20.254744]], "positions": [[8.414713, 2.817034, 16.386368], [2.736876, 2.788527, 16.386368], [2.794065, 5.523187, 16.384194], [5.575795, 2.80278, 16.038737], [8.357524, 0.082374, 16.384194], [9.742705, 4.262437, 18.272645], [4.233253, 4.194541, 18.291437], [6.918336, 1.41102, 18.291437], [1.408883, 1.343123, 18.272645], [1.397006, 4.19571, 18.36018], [8.361654, -2.768938, 0.005687], [8.385593, -0.019301, 0.000456], [8.341634, 2.791588, 0.011281], [2.809955, 2.813973, 0.011281], [2.765996, 5.624862, 0.000456], [1.387964, 1.364929, 1.998636], [9.754584, 1.409851, 1.918648], [9.763625, 4.24063, 1.998636], [4.24747, 4.203267, 1.988238], [6.904119, 1.402293, 1.988238], [2.728764, 2.82397, 3.886701], [2.857936, 5.529652, 3.91169], [8.361654, -2.768938, 4.262736], [8.293654, 0.075909, 3.91169], [8.422825, 2.781591, 3.886701], [3.116036, 6.465428, 14.026151], [8.035553, -0.859868, 14.026151], [7.482672, 3.124649, 14.024813], [9.754584, 1.409851, 14.379475], [3.668918, 2.480912, 14.024813], [7.843523, 1.097115, 12.128897], [1.704966, 2.295079, 12.127559], [9.446623, 3.310481, 12.127559], [3.308067, 4.508445, 12.128897], [8.361654, -2.768938, 12.058761], [9.754584, 1.409851, 10.146494], [3.61128, 2.55286, 10.149445], [3.068832, 6.416802, 10.158636], [8.082757, -0.81124, 10.158636], [7.540309, 3.052701, 10.149445], [3.317093, 4.503395, 8.165691], [5.575795, 2.80278, 8.256638], [7.834497, 1.102165, 8.165691], [1.685991, 2.298766, 8.179656], [9.465597, 3.306793, 8.179656], [8.021274, -0.857979, 6.280739], [7.455632, 3.127841, 6.24756], [9.754584, 1.409851, 5.903759], [3.695957, 2.47772, 6.24756], [3.130315, 6.463538, 6.280739], [2.855388, 0.021051, 16.384194], [8.296201, 5.584509, 16.384194], [5.590048, -0.036138, 16.386368], [8.361654, -2.768938, 16.025766], [5.561541, 5.641699, 16.386368], [4.184034, 1.460239, 18.291437], [7.035452, -1.364131, 18.272645], [4.116137, 6.969691, 18.272645], [6.967555, 4.145322, 18.291437], [4.182865, -1.376009, 18.36018], [5.575795, 2.80278, 0.011681], [5.586987, 5.568621, 0.011281], [2.753713, -0.007018, 0.000456], [8.397876, 5.612579, 0.000456], [5.564603, 0.036939, 0.011281], [6.976282, 4.131105, 1.988238], [4.182865, -1.376009, 1.918648], [4.175308, 1.474456, 1.988238], [7.013646, -1.385051, 1.998636], [4.137944, 6.99061, 1.998636], [8.302666, 5.520638, 3.91169], [5.554605, -0.04425, 3.886701], [5.575795, 2.80278, 4.135444], [5.596984, 5.649811, 3.886701], [2.848923, 0.084921, 3.91169], [5.897663, 0.895903, 14.024813], [5.253926, 4.709658, 14.024813], [1.913147, 0.343023, 14.026151], [4.182865, -1.376009, 14.379475], [9.238442, 5.262539, 14.026151], [5.068093, 6.673608, 12.127559], [7.28146, 5.070508, 12.128897], [3.87013, 0.535053, 12.128897], [6.083496, -1.068049, 12.127559], [5.575795, 2.80278, 12.048591], [4.182865, -1.376009, 10.146494], [9.189816, 5.309742, 10.158636], [5.825715, 0.838265, 10.149445], [5.325874, 4.767295, 10.149445], [1.961773, 0.295819, 10.158636], [6.079809, -1.087023, 8.179656], [8.361654, -2.768938, 8.250202], [5.071781, 6.692583, 8.179656], [7.27641, 5.061482, 8.165691], [3.875179, 0.544079, 8.165691], [5.250734, 4.682619, 6.24756], [1.915037, 0.357301, 6.280739], [4.182865, -1.376009, 5.903759], [9.236553, 5.24826, 6.280739], [5.900855, 0.922943, 6.24756]]}, "relaxed_by_dft_angstrom": {"symbols": ["Pt", "Pt", "Pt", "Pt", "Pt", "Pt", "Pt", "Pt", "Pt", "Pt", "Pt", "Pt", "Pt", "Pt", "Pt", "Pt", "Pt", "Pt", "Pt", "Pt", "Pt", "Pt", "Pt", "Pt", "Pt", "Pt", "Pt", "Pt", "Pt", "Pt", "Pt", "Pt", "Pt", "Pt", "Pt", "Pt", "Pt", "Pt", "Pt", "Pt", "Pt", "Pt", "Pt", "Pt", "Pt", "Pt", "Pt", "Pt", "Pt", "Pt", "Pt", "Pt", "Pt", "Pt", "Pt", "Pt", "Pt", "Pt", "Pt", "Pt", "Pt", "Pt", "Pt", "Pt", "Pt", "Pt", "Pt", "Pt", "Pt", "Pt", "Pt", "Pt", "Hf", "Pt", "Pt", "Pt", "Pt", "Pt", "Pt", "Pt", "Pt", "Pt", "Pt", "Pt", "Pt", "Pt", "Pt", "Pt", "Pt", "Pt", "Pt", "Pt", "Pt", "Pt", "Pt", "Pt", "Pt", "Pt", "Pt", "Pt"], "cell": [[8.357578, -2.785859, 0.0], [2.785859, 8.357578, 0.0], [0.0, 0.0, 20.254744]], "positions": [[8.417146, 2.81534, 16.386243], [2.734444, 2.790221, 16.386243], [2.793799, 5.525484, 16.383715], [5.575795, 2.80278, 16.04556], [8.35779, 0.080076, 16.383715], [9.747356, 4.256378, 18.272651], [4.231596, 4.193156, 18.288796], [6.919993, 1.412405, 18.288796], [1.404233, 1.349183, 18.272651], [1.397006, 4.19571, 18.359988], [8.361654, -2.768938, -0.000497], [8.379644, -0.016822, -0.000225], [8.341372, 2.792952, 0.011488], [2.810218, 2.812609, 0.011488], [2.771945, 5.622383, -0.000225], [1.383652, 1.364529, 1.997983], [9.754584, 1.409851, 1.916736], [9.767937, 4.241032, 1.997983], [4.238826, 4.203261, 1.987802], [6.912763, 1.402299, 1.987802], [2.740848, 2.823389, 3.884708], [2.843387, 5.539206, 3.909127], [8.361654, -2.768938, 4.270748], [8.308202, 0.066355, 3.909127], [8.410742, 2.782172, 3.884708], [3.120757, 6.464062, 14.026809], [8.030832, -0.858501, 14.026809], [7.483214, 3.116971, 14.027034], [9.754584, 1.409851, 14.372834], [3.668375, 2.48859, 14.027034], [7.837818, 1.099951, 12.128457], [1.700666, 2.297544, 12.129895], [9.450923, 3.308016, 12.129895], [3.313771, 4.505609, 12.128457], [8.361654, -2.768938, 12.063449], [9.754584, 1.409851, 10.149751], [3.613496, 2.553744, 10.145946], [3.072955, 6.4155, 10.163954], [8.078635, -0.809939, 10.163954], [7.538093, 3.051817, 10.145946], [3.313322, 4.502045, 8.161528], [5.575795, 2.80278, 8.247074], [7.838267, 1.103516, 8.161528], [1.682945, 2.29431, 8.187695], [9.468644, 3.311251, 8.187695], [8.024943, -0.856892, 6.280609], [7.458963, 3.121807, 6.25389], [9.754584, 1.409851, 5.897256], [3.692627, 2.483753, 6.25389], [3.126647, 6.462452, 6.280609], [2.853091, 0.020785, 16.383715], [8.298499, 5.584775, 16.383715], [5.588354, -0.038571, 16.386243], [8.361654, -2.768938, 16.029553], [5.563235, 5.644131, 16.386243], [4.185419, 1.458581, 18.288796], [7.029392, -1.368781, 18.272651], [4.122197, 6.974342, 18.272651], [6.96617, 4.146979, 18.288796], [4.182865, -1.376009, 18.359988], [5.575795, 2.80278, 0.006984], [5.585623, 5.568357, 0.011488], [2.756192, -0.001069, -0.000225], [8.395397, 5.60663, -0.000225], [5.565966, 0.037203, 0.011488], [6.976276, 4.139749, 1.987802], [4.182865, -1.376009, 1.916736], [4.175313, 1.465812, 1.987802], [7.014046, -1.389362, 1.997983], [4.137543, 6.994923, 1.997983], [8.31222, 5.535188, 3.909127], [5.555186, -0.032167, 3.884708], [5.575795, 2.80278, 4.123225], [5.596403, 5.637727, 3.884708], [2.839369, 0.070373, 3.909127], [5.889985, 0.895361, 14.027034], [5.261604, 4.7102, 14.027034], [1.914513, 0.347743, 14.026809], [4.182865, -1.376009, 14.372834], [9.237076, 5.257818, 14.026809], [5.070559, 6.677908, 12.129895], [7.278624, 5.064804, 12.128457], [3.872965, 0.540757, 12.128457], [6.081031, -1.072348, 12.129895], [5.575795, 2.80278, 12.048648], [4.182865, -1.376009, 10.149751], [9.188514, 5.30562, 10.163954], [5.824831, 0.840482, 10.145946], [5.326758, 4.765078, 10.145946], [1.963075, 0.29994, 10.163954], [6.084265, -1.090069, 8.187695], [8.361654, -2.768938, 8.254237], [5.067324, 6.695629, 8.187695], [7.275059, 5.065253, 8.161528], [3.87653, 0.540308, 8.161528], [5.256768, 4.685948, 6.25389], [1.916122, 0.353632, 6.280609], [4.182865, -1.376009, 5.897256], [9.235467, 5.251928, 6.280609], [5.894821, 0.919612, 6.25389]]}}], "run_times": ["r²SCAN equation of state in the DFT code (1 atoms): 10 s on 16 vCPUs (Intel Xeon).", "vibrations with the learned potential PET-OMat (108 atoms): 93 s on 16 vCPUs (AMD EPYC).", "search for sites, and vibrations, with the learned potential PET-OMat, 4 runs (88 to 108 atoms): 81 to 312 s each on 16 vCPUs (AMD EPYC).", "r²SCAN relaxation, 13 runs (88 to 108 atoms): 51 to 978 s each on 16 vCPUs (AMD EPYC, Intel Xeon).", "search for the boundary's structure with the learned potential PET-OMat, 3 runs (88 to 100 atoms): 73 to 100 s each on 16 vCPUs (AMD EPYC).", "r²SCAN relaxation (100 atoms): 464 s on 60 vCPUs (Intel Xeon)."]}